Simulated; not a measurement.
{"series": "XPS shifts: added H atoms in amorphous In–Ga–Zn oxides with In:Zn = 1:1", "what_changes": "Ga's share of the cations, and the rate of cooling where the members' names differ in it", "about": "These values are gathered from the members' own records, and the series may have further members that aren't given here. A pair of members is compared in the methods that have both. The methods disagree on it if two put it in opposite orders, each by more than any stated margin, and it's otherwise too close to tell if one is within that margin. Signs are counted likewise. A percentage is null where the mean size is within the margin. Agreement between methods doesn't show that they're right.", "quantities": [{"quantity": "the mean over a film of the In 3d shift of a metal with a share of the trapped electrons at charge −1 (with two electrons trapped on metals), with the hole, in eV", "methods_and_checks": ["Plane-wave PAW DFT in VASP 6.6.1, with the potentials In_d, Ga_d_GW, Zn, O and H, at 450 eV, in a periodic amorphous cell of about 72 metal atoms, made self-consistent at the one k-point (¼, ¼, ¼). Each run begins with a rough one in PBEsol, which in a charged cell gives a BRMIX warning, as it starts from neutral atoms. Every run is a single point at a structure that r²SCAN relaxed in our DFT code, in a cell that a learned potential had quenched. A defect's structure is a minimum from a search about one site. It needn't be the lowest there, nor its charge the stable one. The cell has one defect for about 100 O, and a uniform background cancels any charge. Its O are matched to the perfect film's by the least movement, which also names any vacant site, and a distance from the defect is from the nearest of that site and its H. r²SCAN and LAK are meta-GGAs, and HSE06 is a screened hybrid. A shift is a core electron's binding energy, as XPS sees it, less its element's mean in the perfect cell. An initial-state shift has no hole, and is that of the depth of r²SCAN's 1s level, for the metals too. A shift with the hole comes from the cost in total energy of taking an electron from one atom's O 1s, In 3d, Ga 2p or Zn 2p shell and out of the cell, while the valence electrons relax, without spin, and the atoms and the other core electrons are held. That cost less the 1s level's depth is set against its mean over eight O, or two atoms of that metal, drawn at random from the perfect cell, and the difference is added to the initial-state shift. A defect's cell is aligned with the perfect one on the levels of the half of the atoms that lie furthest from the defect. The atoms described are any hydroxyl's O, the nearest metal to any H on metal and, where electrons are trapped, the nearby metal or pair of metals whose spheres gain most s electrons in r²SCAN. Beside an H, those must also match the metals that hold the electrons in our DFT code. If that leaves no O or no metal, the most changed one is added, which is that within 4 Å whose 1s level the defect moves most, up or down. In, Ga and Zn count as bonded to O within 2.65, 2.35 and 2.5 Å, and to H within 2.45, 2.2 and 2.25, and H to O within 1.3. An initial-state shift can have the wrong sign beside a defect: in our first 450 or so defects, r²SCAN's hole added 0.4 to 1.0 eV at a hydroxyl, and took 0.3 to 1.0 eV from a metal with trapped electrons, 0.2 ± 0.1 from a hydride's metal and 0.1 ± 0.2 from an O beside a vacancy. Beside a charged defect that was alone, with no free carriers, the shifts would be roughly 0.2 eV higher for each positive charge and lower for each negative one, which can be 100% of them, and that isn't added. The few drawn atoms leave the zero of the shifts with a hole unsure by about 0.04 eV, or 8% of a shift of 0.5 eV. In five defects' cells, a cutoff of 600 eV or four k-points moved r²SCAN's shifts by at most 0.01 eV, or 2% of their mean size. Between gases, such shifts were within about 5% of those of PySCF with all electrons, though each metal had only two or three gases. No larger cell was tried, and no second code has repeated a film. Against hydroxyls' measured O 1s shifts in eight crystalline hydroxides and oxyhydroxides, r²SCAN's were 14% (0.16 eV) off on average, mostly too small, which passes our bar of 25%. LAK's and HSE06's were 12% off. In amorphous InGaZnO₄, ZnGa₂O₄ and ZnAl₂O₄, seven separations of O 1s from a metal's line, less the same in that metal's own oxide, were 92% (0.23 eV) off in r²SCAN, which misses that bar, though the sources themselves scatter by 0.1 to 0.3 eV. The shifts of metal–metal bonds in GaSe and InSe had the right sign and were 33% too small, but are too few for a test. No shift at a vacancy or a hydride was checked. Sites with no such form, which can be most of them, give no value. Two sites that lead to one form count once, and a quantity is over those that have it in all its methods. The methods share their atoms, so they can agree on a difference that is only the sample's scatter."], "members": [{"member": "In:Ga:Zn = 1:0:1, cooled at 10 K/ps", "note": "Over 38 values, with a standard error of about 0.05. In 22, the form leaves a lasting rearrangement of the film. In 38, the form is of a sort that in HSE06 is almost never as stable as charge +1, except in Ga-rich films with no In. In 31, the form is shallow in r²SCAN, and may ionise in a larger cell. In 7, the form lies over another that a wider search found at its site. In 2, the form relaxes to another structure in HSE06.", "r²SCAN": -0.37}, {"member": "In:Ga:Zn = 2:1:2, cooled at 10 K/ps", "note": "Over 34 values, with a standard error of about 0.04. In 22, the form is shallow in r²SCAN, and may ionise in a larger cell. In 20, the form leaves a lasting rearrangement of the film. In 34, the form is of a sort that in HSE06 is almost never as stable as charge +1, except in Ga-rich films with no In. In 8, the form lies over another that a wider search found at its site. In 3, the form relaxes to another structure in HSE06.", "r²SCAN": -0.48, "LAK": -0.51, "HSE06": -0.57}, {"member": "In:Ga:Zn = 1:1:1, cooled at 10 K/ps", "note": "Over 68 values, with a standard error of about 0.04. In 32, the form is shallow in r²SCAN, and may ionise in a larger cell. In 48, the form leaves a lasting rearrangement of the film. In 15, the form lies over another that a wider search found at its site. In 68, the form is of a sort that in HSE06 is almost never as stable as charge +1, except in Ga-rich films with no In. In 6, the form relaxes to another structure in HSE06.", "r²SCAN": -0.45, "HSE06": -0.53}, {"member": "In:Ga:Zn = 1:2:1, cooled at 10 K/ps", "note": "Over 27 values, with a standard error of about 0.06. In 27, the form is of a sort that in HSE06 is almost never as stable as charge +1, except in Ga-rich films with no In. In 20, the form leaves a lasting rearrangement of the film. In 4, the form lies over another that a wider search found at its site. In 11, the form is shallow in r²SCAN, and may ionise in a larger cell.", "r²SCAN": -0.4, "HSE06": -0.47}, {"member": "In:Ga:Zn = 1:4:1, cooled at 10 K/ps", "note": "Over 33 values, with a standard error of about 0.05. In 17, the form leaves a lasting rearrangement of the film. In 33, the form is of a sort that in HSE06 is almost never as stable as charge +1, except in Ga-rich films with no In. In 4, the form is shallow in r²SCAN, and may ionise in a larger cell. In 3, the form lies over another that a wider search found at its site. In 1, the form relaxes to another structure in HSE06.", "r²SCAN": -0.51, "LAK": -0.5, "HSE06": -0.57}]}, {"quantity": "the mean over a film of the In 3d shift of the most changed metal within 4 Å at charge +1, with the hole, in eV", "methods_and_checks": ["Plane-wave PAW DFT in VASP 6.6.1, with the potentials In_d, Ga_d_GW, Zn, O and H, at 450 eV, in a periodic amorphous cell of about 72 metal atoms, made self-consistent at the one k-point (¼, ¼, ¼). Each run begins with a rough one in PBEsol, which in a charged cell gives a BRMIX warning, as it starts from neutral atoms. Every run is a single point at a structure that r²SCAN relaxed in our DFT code, in a cell that a learned potential had quenched. A defect's structure is a minimum from a search about one site. It needn't be the lowest there, nor its charge the stable one. The cell has one defect for about 100 O, and a uniform background cancels any charge. Its O are matched to the perfect film's by the least movement, which also names any vacant site, and a distance from the defect is from the nearest of that site and its H. r²SCAN and LAK are meta-GGAs, and HSE06 is a screened hybrid. A shift is a core electron's binding energy, as XPS sees it, less its element's mean in the perfect cell. An initial-state shift has no hole, and is that of the depth of r²SCAN's 1s level, for the metals too. A shift with the hole comes from the cost in total energy of taking an electron from one atom's O 1s, In 3d, Ga 2p or Zn 2p shell and out of the cell, while the valence electrons relax, without spin, and the atoms and the other core electrons are held. That cost less the 1s level's depth is set against its mean over eight O, or two atoms of that metal, drawn at random from the perfect cell, and the difference is added to the initial-state shift. A defect's cell is aligned with the perfect one on the levels of the half of the atoms that lie furthest from the defect. The atoms described are any hydroxyl's O, the nearest metal to any H on metal and, where electrons are trapped, the nearby metal or pair of metals whose spheres gain most s electrons in r²SCAN. Beside an H, those must also match the metals that hold the electrons in our DFT code. If that leaves no O or no metal, the most changed one is added, which is that within 4 Å whose 1s level the defect moves most, up or down. In, Ga and Zn count as bonded to O within 2.65, 2.35 and 2.5 Å, and to H within 2.45, 2.2 and 2.25, and H to O within 1.3. An initial-state shift can have the wrong sign beside a defect: in our first 450 or so defects, r²SCAN's hole added 0.4 to 1.0 eV at a hydroxyl, and took 0.3 to 1.0 eV from a metal with trapped electrons, 0.2 ± 0.1 from a hydride's metal and 0.1 ± 0.2 from an O beside a vacancy. Beside a charged defect that was alone, with no free carriers, the shifts would be roughly 0.2 eV higher for each positive charge and lower for each negative one, which can be 100% of them, and that isn't added. The few drawn atoms leave the zero of the shifts with a hole unsure by about 0.04 eV, or 8% of a shift of 0.5 eV. In five defects' cells, a cutoff of 600 eV or four k-points moved r²SCAN's shifts by at most 0.01 eV, or 2% of their mean size. Between gases, such shifts were within about 5% of those of PySCF with all electrons, though each metal had only two or three gases. No larger cell was tried, and no second code has repeated a film. Against hydroxyls' measured O 1s shifts in eight crystalline hydroxides and oxyhydroxides, r²SCAN's were 14% (0.16 eV) off on average, mostly too small, which passes our bar of 25%. LAK's and HSE06's were 12% off. In amorphous InGaZnO₄, ZnGa₂O₄ and ZnAl₂O₄, seven separations of O 1s from a metal's line, less the same in that metal's own oxide, were 92% (0.23 eV) off in r²SCAN, which misses that bar, though the sources themselves scatter by 0.1 to 0.3 eV. The shifts of metal–metal bonds in GaSe and InSe had the right sign and were 33% too small, but are too few for a test. No shift at a vacancy or a hydride was checked. Sites with no such form, which can be most of them, give no value. Two sites that lead to one form count once, and a quantity is over those that have it in all its methods. The methods share their atoms, so they can agree on a difference that is only the sample's scatter."], "members": [{"member": "In:Ga:Zn = 1:0:1, cooled at 10 K/ps", "note": "Over 14 values, with a standard error of about 0.04. In 7, the form leaves a lasting rearrangement of the film. In 1, the form lies over another that a wider search found at its site.", "r²SCAN": 0.22, "LAK": 0.23, "HSE06": 0.23}, {"member": "In:Ga:Zn = 2:1:2, cooled at 10 K/ps", "note": "Over 12 values, with a standard error of about 0.07. In 4, the form leaves a lasting rearrangement of the film. In 3, the form lies over another that a wider search found at its site.", "r²SCAN": 0.3, "LAK": 0.31, "HSE06": 0.31}, {"member": "In:Ga:Zn = 1:1:1, cooled at 10 K/ps", "note": "Over 13 values, with a standard error of about 0.09. In 4, the form leaves a lasting rearrangement of the film. In 1, the form lies over another that a wider search found at its site.", "r²SCAN": 0.11, "HSE06": 0.11}, {"member": "In:Ga:Zn = 1:2:1, cooled at 10 K/ps", "note": "Over 10 values, with a standard error of about 0.11. In 3, the form leaves a lasting rearrangement of the film.", "r²SCAN": 0.45, "LAK": 0.47, "HSE06": 0.47}]}, {"quantity": "the mean over a film of the In 3d shift of the nearest metal to an H on metal at charge −1, with the hole, in eV", "methods_and_checks": ["Plane-wave PAW DFT in VASP 6.6.1, with the potentials In_d, Ga_d_GW, Zn, O and H, at 450 eV, in a periodic amorphous cell of about 72 metal atoms, made self-consistent at the one k-point (¼, ¼, ¼). Each run begins with a rough one in PBEsol, which in a charged cell gives a BRMIX warning, as it starts from neutral atoms. Every run is a single point at a structure that r²SCAN relaxed in our DFT code, in a cell that a learned potential had quenched. A defect's structure is a minimum from a search about one site. It needn't be the lowest there, nor its charge the stable one. The cell has one defect for about 100 O, and a uniform background cancels any charge. Its O are matched to the perfect film's by the least movement, which also names any vacant site, and a distance from the defect is from the nearest of that site and its H. r²SCAN and LAK are meta-GGAs, and HSE06 is a screened hybrid. A shift is a core electron's binding energy, as XPS sees it, less its element's mean in the perfect cell. An initial-state shift has no hole, and is that of the depth of r²SCAN's 1s level, for the metals too. A shift with the hole comes from the cost in total energy of taking an electron from one atom's O 1s, In 3d, Ga 2p or Zn 2p shell and out of the cell, while the valence electrons relax, without spin, and the atoms and the other core electrons are held. That cost less the 1s level's depth is set against its mean over eight O, or two atoms of that metal, drawn at random from the perfect cell, and the difference is added to the initial-state shift. A defect's cell is aligned with the perfect one on the levels of the half of the atoms that lie furthest from the defect. The atoms described are any hydroxyl's O, the nearest metal to any H on metal and, where electrons are trapped, the nearby metal or pair of metals whose spheres gain most s electrons in r²SCAN. Beside an H, those must also match the metals that hold the electrons in our DFT code. If that leaves no O or no metal, the most changed one is added, which is that within 4 Å whose 1s level the defect moves most, up or down. In, Ga and Zn count as bonded to O within 2.65, 2.35 and 2.5 Å, and to H within 2.45, 2.2 and 2.25, and H to O within 1.3. An initial-state shift can have the wrong sign beside a defect: in our first 450 or so defects, r²SCAN's hole added 0.4 to 1.0 eV at a hydroxyl, and took 0.3 to 1.0 eV from a metal with trapped electrons, 0.2 ± 0.1 from a hydride's metal and 0.1 ± 0.2 from an O beside a vacancy. Beside a charged defect that was alone, with no free carriers, the shifts would be roughly 0.2 eV higher for each positive charge and lower for each negative one, which can be 100% of them, and that isn't added. The few drawn atoms leave the zero of the shifts with a hole unsure by about 0.04 eV, or 8% of a shift of 0.5 eV. In five defects' cells, a cutoff of 600 eV or four k-points moved r²SCAN's shifts by at most 0.01 eV, or 2% of their mean size. Between gases, such shifts were within about 5% of those of PySCF with all electrons, though each metal had only two or three gases. No larger cell was tried, and no second code has repeated a film. Against hydroxyls' measured O 1s shifts in eight crystalline hydroxides and oxyhydroxides, r²SCAN's were 14% (0.16 eV) off on average, mostly too small, which passes our bar of 25%. LAK's and HSE06's were 12% off. In amorphous InGaZnO₄, ZnGa₂O₄ and ZnAl₂O₄, seven separations of O 1s from a metal's line, less the same in that metal's own oxide, were 92% (0.23 eV) off in r²SCAN, which misses that bar, though the sources themselves scatter by 0.1 to 0.3 eV. The shifts of metal–metal bonds in GaSe and InSe had the right sign and were 33% too small, but are too few for a test. No shift at a vacancy or a hydride was checked. Sites with no such form, which can be most of them, give no value. Two sites that lead to one form count once, and a quantity is over those that have it in all its methods. The methods share their atoms, so they can agree on a difference that is only the sample's scatter."], "members": [{"member": "In:Ga:Zn = 1:0:1, cooled at 10 K/ps", "note": "Over 11 values, with a standard error of about 0.09. In 11, the form is of a sort that usually isn't the lowest at this charge. In 2, the form leaves a lasting rearrangement of the film. In 1, the form lies over another that a wider search found at its site. In 1, the form relaxes to another structure in HSE06."}, {"member": "In:Ga:Zn = 2:1:2, cooled at 10 K/ps", "note": "Over 7 values, with a standard error of about 0.08. In 7, the form is of a sort that usually isn't the lowest at this charge. In 1, the form relaxes to another structure in HSE06. In 2, the form leaves a lasting rearrangement of the film.", "r²SCAN": -0.07, "LAK": -0.07, "HSE06": -0.1}, {"member": "In:Ga:Zn = 1:1:1, cooled at 10 K/ps", "note": "Over 17 values, with a standard error of about 0.05. In 1, the form lies over another that a wider search found at its site. In 17, the form is of a sort that usually isn't the lowest at this charge. In 8, the form leaves a lasting rearrangement of the film.", "r²SCAN": -0.05, "LAK": -0.04, "HSE06": -0.06}, {"member": "In:Ga:Zn = 1:2:1, cooled at 10 K/ps", "note": "Over 4 values, with a standard error of about 0.16. In 4, the form is of a sort that usually isn't the lowest at this charge. In 1, the form leaves a lasting rearrangement of the film.", "r²SCAN": 0.04, "LAK": 0.04, "HSE06": 0.01}, {"member": "In:Ga:Zn = 1:4:1, cooled at 10 K/ps", "note": "Over 6 values, with a standard error of about 0.12. In 6, the form is of a sort that usually isn't the lowest at this charge. In 3, the form leaves a lasting rearrangement of the film. In 1, the form lies over another that a wider search found at its site."}]}, {"quantity": "the mean over a film of the O 1s shift of a hydroxyl's O at charge +1, with the hole, in eV", "methods_and_checks": ["Plane-wave PAW DFT in VASP 6.6.1, with the potentials In_d, Ga_d_GW, Zn, O and H, at 450 eV, in a periodic amorphous cell of about 72 metal atoms, made self-consistent at the one k-point (¼, ¼, ¼). Each run begins with a rough one in PBEsol, which in a charged cell gives a BRMIX warning, as it starts from neutral atoms. Every run is a single point at a structure that r²SCAN relaxed in our DFT code, in a cell that a learned potential had quenched. A defect's structure is a minimum from a search about one site. It needn't be the lowest there, nor its charge the stable one. The cell has one defect for about 100 O, and a uniform background cancels any charge. Its O are matched to the perfect film's by the least movement, which also names any vacant site, and a distance from the defect is from the nearest of that site and its H. r²SCAN and LAK are meta-GGAs, and HSE06 is a screened hybrid. A shift is a core electron's binding energy, as XPS sees it, less its element's mean in the perfect cell. An initial-state shift has no hole, and is that of the depth of r²SCAN's 1s level, for the metals too. A shift with the hole comes from the cost in total energy of taking an electron from one atom's O 1s, In 3d, Ga 2p or Zn 2p shell and out of the cell, while the valence electrons relax, without spin, and the atoms and the other core electrons are held. That cost less the 1s level's depth is set against its mean over eight O, or two atoms of that metal, drawn at random from the perfect cell, and the difference is added to the initial-state shift. A defect's cell is aligned with the perfect one on the levels of the half of the atoms that lie furthest from the defect. The atoms described are any hydroxyl's O, the nearest metal to any H on metal and, where electrons are trapped, the nearby metal or pair of metals whose spheres gain most s electrons in r²SCAN. Beside an H, those must also match the metals that hold the electrons in our DFT code. If that leaves no O or no metal, the most changed one is added, which is that within 4 Å whose 1s level the defect moves most, up or down. In, Ga and Zn count as bonded to O within 2.65, 2.35 and 2.5 Å, and to H within 2.45, 2.2 and 2.25, and H to O within 1.3. An initial-state shift can have the wrong sign beside a defect: in our first 450 or so defects, r²SCAN's hole added 0.4 to 1.0 eV at a hydroxyl, and took 0.3 to 1.0 eV from a metal with trapped electrons, 0.2 ± 0.1 from a hydride's metal and 0.1 ± 0.2 from an O beside a vacancy. Beside a charged defect that was alone, with no free carriers, the shifts would be roughly 0.2 eV higher for each positive charge and lower for each negative one, which can be 100% of them, and that isn't added. The few drawn atoms leave the zero of the shifts with a hole unsure by about 0.04 eV, or 8% of a shift of 0.5 eV. In five defects' cells, a cutoff of 600 eV or four k-points moved r²SCAN's shifts by at most 0.01 eV, or 2% of their mean size. Between gases, such shifts were within about 5% of those of PySCF with all electrons, though each metal had only two or three gases. No larger cell was tried, and no second code has repeated a film. Against hydroxyls' measured O 1s shifts in eight crystalline hydroxides and oxyhydroxides, r²SCAN's were 14% (0.16 eV) off on average, mostly too small, which passes our bar of 25%. LAK's and HSE06's were 12% off. In amorphous InGaZnO₄, ZnGa₂O₄ and ZnAl₂O₄, seven separations of O 1s from a metal's line, less the same in that metal's own oxide, were 92% (0.23 eV) off in r²SCAN, which misses that bar, though the sources themselves scatter by 0.1 to 0.3 eV. The shifts of metal–metal bonds in GaSe and InSe had the right sign and were 33% too small, but are too few for a test. No shift at a vacancy or a hydride was checked. Sites with no such form, which can be most of them, give no value. Two sites that lead to one form count once, and a quantity is over those that have it in all its methods. The methods share their atoms, so they can agree on a difference that is only the sample's scatter."], "members": [{"member": "In:Ga:Zn = 1:0:1, cooled at 10 K/ps", "note": "Over 28 values, with a standard error of about 0.07. In 11, the form leaves a lasting rearrangement of the film. In 1, the form relaxes to another structure in HSE06. In 1, the form lies over another that a wider search found at its site.", "r²SCAN": 1.51, "LAK": 1.65, "HSE06": 1.53}, {"member": "In:Ga:Zn = 2:1:2, cooled at 10 K/ps", "note": "Over 28 values, with a standard error of about 0.07. In 8, the form leaves a lasting rearrangement of the film. In 5, the form lies over another that a wider search found at its site. In 1, the form relaxes to another structure in HSE06.", "r²SCAN": 1.43, "LAK": 1.57, "HSE06": 1.45}, {"member": "In:Ga:Zn = 1:1:1, cooled at 10 K/ps", "note": "Over 66 values, with a standard error of about 0.05. In 13, the form lies over another that a wider search found at its site. In 21, the form leaves a lasting rearrangement of the film. In 1, the form relaxes to another structure in HSE06.", "r²SCAN": 1.4, "LAK": 1.53, "HSE06": 1.41}, {"member": "In:Ga:Zn = 1:2:1, cooled at 10 K/ps", "note": "Over 32 values, with a standard error of about 0.08. In 2, the form lies over another that a wider search found at its site. In 7, the form leaves a lasting rearrangement of the film.", "r²SCAN": 1.49, "LAK": 1.61, "HSE06": 1.51}, {"member": "In:Ga:Zn = 1:4:1, cooled at 10 K/ps", "note": "Over 32 values, with a standard error of about 0.07. In 5, the form leaves a lasting rearrangement of the film. In 2, the form lies over another that a wider search found at its site.", "r²SCAN": 1.4, "LAK": 1.52, "HSE06": 1.41}], "agreement": {"margin": 0.11, "all methods": {"on_each_member's_sign": {"agree": 5, "disagree": 0}, "on_each_pair's_order": {"agree": 0, "disagree": 0}}, "LAK against r²SCAN": {"on_each_member's_sign": {"agree": 5, "disagree": 0}, "on_each_pair's_order": {"agree": 0, "disagree": 0}, "mean_difference": 0.13, "mean_absolute_difference_as_percent_of_the_mean_size": 9.0, "mean_absolute_difference_in_changes_between_members_as_percent_of_their_mean_size": null}, "HSE06 against r²SCAN": {"on_each_member's_sign": {"agree": 5, "disagree": 0}, "on_each_pair's_order": {"agree": 0, "disagree": 0}, "mean_difference": 0.016, "mean_absolute_difference_as_percent_of_the_mean_size": 1.1, "mean_absolute_difference_in_changes_between_members_as_percent_of_their_mean_size": null}}}, {"quantity": "the mean over a film of the O 1s shift of a hydroxyl's O at charge −1 (with two electrons trapped on metals), with the hole, in eV", "methods_and_checks": ["Plane-wave PAW DFT in VASP 6.6.1, with the potentials In_d, Ga_d_GW, Zn, O and H, at 450 eV, in a periodic amorphous cell of about 72 metal atoms, made self-consistent at the one k-point (¼, ¼, ¼). Each run begins with a rough one in PBEsol, which in a charged cell gives a BRMIX warning, as it starts from neutral atoms. Every run is a single point at a structure that r²SCAN relaxed in our DFT code, in a cell that a learned potential had quenched. A defect's structure is a minimum from a search about one site. It needn't be the lowest there, nor its charge the stable one. The cell has one defect for about 100 O, and a uniform background cancels any charge. Its O are matched to the perfect film's by the least movement, which also names any vacant site, and a distance from the defect is from the nearest of that site and its H. r²SCAN and LAK are meta-GGAs, and HSE06 is a screened hybrid. A shift is a core electron's binding energy, as XPS sees it, less its element's mean in the perfect cell. An initial-state shift has no hole, and is that of the depth of r²SCAN's 1s level, for the metals too. A shift with the hole comes from the cost in total energy of taking an electron from one atom's O 1s, In 3d, Ga 2p or Zn 2p shell and out of the cell, while the valence electrons relax, without spin, and the atoms and the other core electrons are held. That cost less the 1s level's depth is set against its mean over eight O, or two atoms of that metal, drawn at random from the perfect cell, and the difference is added to the initial-state shift. A defect's cell is aligned with the perfect one on the levels of the half of the atoms that lie furthest from the defect. The atoms described are any hydroxyl's O, the nearest metal to any H on metal and, where electrons are trapped, the nearby metal or pair of metals whose spheres gain most s electrons in r²SCAN. Beside an H, those must also match the metals that hold the electrons in our DFT code. If that leaves no O or no metal, the most changed one is added, which is that within 4 Å whose 1s level the defect moves most, up or down. In, Ga and Zn count as bonded to O within 2.65, 2.35 and 2.5 Å, and to H within 2.45, 2.2 and 2.25, and H to O within 1.3. An initial-state shift can have the wrong sign beside a defect: in our first 450 or so defects, r²SCAN's hole added 0.4 to 1.0 eV at a hydroxyl, and took 0.3 to 1.0 eV from a metal with trapped electrons, 0.2 ± 0.1 from a hydride's metal and 0.1 ± 0.2 from an O beside a vacancy. Beside a charged defect that was alone, with no free carriers, the shifts would be roughly 0.2 eV higher for each positive charge and lower for each negative one, which can be 100% of them, and that isn't added. The few drawn atoms leave the zero of the shifts with a hole unsure by about 0.04 eV, or 8% of a shift of 0.5 eV. In five defects' cells, a cutoff of 600 eV or four k-points moved r²SCAN's shifts by at most 0.01 eV, or 2% of their mean size. Between gases, such shifts were within about 5% of those of PySCF with all electrons, though each metal had only two or three gases. No larger cell was tried, and no second code has repeated a film. Against hydroxyls' measured O 1s shifts in eight crystalline hydroxides and oxyhydroxides, r²SCAN's were 14% (0.16 eV) off on average, mostly too small, which passes our bar of 25%. LAK's and HSE06's were 12% off. In amorphous InGaZnO₄, ZnGa₂O₄ and ZnAl₂O₄, seven separations of O 1s from a metal's line, less the same in that metal's own oxide, were 92% (0.23 eV) off in r²SCAN, which misses that bar, though the sources themselves scatter by 0.1 to 0.3 eV. The shifts of metal–metal bonds in GaSe and InSe had the right sign and were 33% too small, but are too few for a test. No shift at a vacancy or a hydride was checked. Sites with no such form, which can be most of them, give no value. Two sites that lead to one form count once, and a quantity is over those that have it in all its methods. The methods share their atoms, so they can agree on a difference that is only the sample's scatter."], "members": [{"member": "In:Ga:Zn = 1:0:1, cooled at 10 K/ps", "note": "Over 30 values, with a standard error of about 0.08. In 16, the form leaves a lasting rearrangement of the film. In 30, the form is of a sort that in HSE06 is almost never as stable as charge +1, except in Ga-rich films with no In. In 24, the form is shallow in r²SCAN, and may ionise in a larger cell. In 6, the form lies over another that a wider search found at its site. In 1, the form relaxes to another structure in HSE06.", "r²SCAN": 1.06, "LAK": 1.18, "HSE06": 1.04}, {"member": "In:Ga:Zn = 2:1:2, cooled at 10 K/ps", "note": "Over 30 values, with a standard error of about 0.08. In 19, the form is shallow in r²SCAN, and may ionise in a larger cell. In 19, the form leaves a lasting rearrangement of the film. In 30, the form is of a sort that in HSE06 is almost never as stable as charge +1, except in Ga-rich films with no In. In 6, the form lies over another that a wider search found at its site. In 2, the form relaxes to another structure in HSE06.", "r²SCAN": 0.95, "LAK": 1.05, "HSE06": 0.93}, {"member": "In:Ga:Zn = 1:1:1, cooled at 10 K/ps", "note": "Over 64 values, with a standard error of about 0.06. In 30, the form is shallow in r²SCAN, and may ionise in a larger cell. In 41, the form leaves a lasting rearrangement of the film. In 15, the form lies over another that a wider search found at its site. In 64, the form is of a sort that in HSE06 is almost never as stable as charge +1, except in Ga-rich films with no In. In 4, the form relaxes to another structure in HSE06.", "r²SCAN": 1.1, "LAK": 1.21, "HSE06": 1.08}, {"member": "In:Ga:Zn = 1:2:1, cooled at 10 K/ps", "note": "Over 33 values, with a standard error of about 0.10. In 33, the form is of a sort that in HSE06 is almost never as stable as charge +1, except in Ga-rich films with no In. In 22, the form leaves a lasting rearrangement of the film. In 4, the form lies over another that a wider search found at its site. In 12, the form is shallow in r²SCAN, and may ionise in a larger cell.", "r²SCAN": 1.03, "LAK": 1.14, "HSE06": 1.01}, {"member": "In:Ga:Zn = 1:4:1, cooled at 10 K/ps", "note": "Over 34 values, with a standard error of about 0.09. In 18, the form leaves a lasting rearrangement of the film. In 34, the form is of a sort that in HSE06 is almost never as stable as charge +1, except in Ga-rich films with no In. In 6, the form is shallow in r²SCAN, and may ionise in a larger cell. In 5, the form lies over another that a wider search found at its site. In 1, the form relaxes to another structure in HSE06.", "r²SCAN": 0.99, "LAK": 1.09, "HSE06": 0.98}], "agreement": {"all methods": {"on_each_member's_sign": {"agree": 5, "disagree": 0}, "on_each_pair's_order": {"agree": 0, "disagree": 0}}, "LAK against r²SCAN": {"on_each_member's_sign": {"agree": 5, "disagree": 0}, "on_each_pair's_order": {"agree": 0, "disagree": 0}, "mean_difference": 0.108, "mean_absolute_difference_as_percent_of_the_mean_size": 10.5, "mean_absolute_difference_in_changes_between_members_as_percent_of_their_mean_size": null}, "HSE06 against r²SCAN": {"on_each_member's_sign": {"agree": 5, "disagree": 0}, "on_each_pair's_order": {"agree": 0, "disagree": 0}, "mean_difference": -0.018, "mean_absolute_difference_as_percent_of_the_mean_size": 1.8, "mean_absolute_difference_in_changes_between_members_as_percent_of_their_mean_size": null}}}, {"quantity": "the mean over a film of the O 1s shift of the most changed O within 4 Å at charge −1, with the hole, in eV", "methods_and_checks": ["Plane-wave PAW DFT in VASP 6.6.1, with the potentials In_d, Ga_d_GW, Zn, O and H, at 450 eV, in a periodic amorphous cell of about 72 metal atoms, made self-consistent at the one k-point (¼, ¼, ¼). Each run begins with a rough one in PBEsol, which in a charged cell gives a BRMIX warning, as it starts from neutral atoms. Every run is a single point at a structure that r²SCAN relaxed in our DFT code, in a cell that a learned potential had quenched. A defect's structure is a minimum from a search about one site. It needn't be the lowest there, nor its charge the stable one. The cell has one defect for about 100 O, and a uniform background cancels any charge. Its O are matched to the perfect film's by the least movement, which also names any vacant site, and a distance from the defect is from the nearest of that site and its H. r²SCAN and LAK are meta-GGAs, and HSE06 is a screened hybrid. A shift is a core electron's binding energy, as XPS sees it, less its element's mean in the perfect cell. An initial-state shift has no hole, and is that of the depth of r²SCAN's 1s level, for the metals too. A shift with the hole comes from the cost in total energy of taking an electron from one atom's O 1s, In 3d, Ga 2p or Zn 2p shell and out of the cell, while the valence electrons relax, without spin, and the atoms and the other core electrons are held. That cost less the 1s level's depth is set against its mean over eight O, or two atoms of that metal, drawn at random from the perfect cell, and the difference is added to the initial-state shift. A defect's cell is aligned with the perfect one on the levels of the half of the atoms that lie furthest from the defect. The atoms described are any hydroxyl's O, the nearest metal to any H on metal and, where electrons are trapped, the nearby metal or pair of metals whose spheres gain most s electrons in r²SCAN. Beside an H, those must also match the metals that hold the electrons in our DFT code. If that leaves no O or no metal, the most changed one is added, which is that within 4 Å whose 1s level the defect moves most, up or down. In, Ga and Zn count as bonded to O within 2.65, 2.35 and 2.5 Å, and to H within 2.45, 2.2 and 2.25, and H to O within 1.3. An initial-state shift can have the wrong sign beside a defect: in our first 450 or so defects, r²SCAN's hole added 0.4 to 1.0 eV at a hydroxyl, and took 0.3 to 1.0 eV from a metal with trapped electrons, 0.2 ± 0.1 from a hydride's metal and 0.1 ± 0.2 from an O beside a vacancy. Beside a charged defect that was alone, with no free carriers, the shifts would be roughly 0.2 eV higher for each positive charge and lower for each negative one, which can be 100% of them, and that isn't added. The few drawn atoms leave the zero of the shifts with a hole unsure by about 0.04 eV, or 8% of a shift of 0.5 eV. In five defects' cells, a cutoff of 600 eV or four k-points moved r²SCAN's shifts by at most 0.01 eV, or 2% of their mean size. Between gases, such shifts were within about 5% of those of PySCF with all electrons, though each metal had only two or three gases. No larger cell was tried, and no second code has repeated a film. Against hydroxyls' measured O 1s shifts in eight crystalline hydroxides and oxyhydroxides, r²SCAN's were 14% (0.16 eV) off on average, mostly too small, which passes our bar of 25%. LAK's and HSE06's were 12% off. In amorphous InGaZnO₄, ZnGa₂O₄ and ZnAl₂O₄, seven separations of O 1s from a metal's line, less the same in that metal's own oxide, were 92% (0.23 eV) off in r²SCAN, which misses that bar, though the sources themselves scatter by 0.1 to 0.3 eV. The shifts of metal–metal bonds in GaSe and InSe had the right sign and were 33% too small, but are too few for a test. No shift at a vacancy or a hydride was checked. Sites with no such form, which can be most of them, give no value. Two sites that lead to one form count once, and a quantity is over those that have it in all its methods. The methods share their atoms, so they can agree on a difference that is only the sample's scatter."], "members": [{"member": "In:Ga:Zn = 1:0:1, cooled at 10 K/ps", "note": "Over 29 values, with a standard error of about 0.06. In 29, the form is of a sort that usually isn't the lowest at this charge. In 11, the form leaves a lasting rearrangement of the film. In 1, the form is shallow in r²SCAN, and may ionise in a larger cell. In 1, the form lies over another that a wider search found at its site. In 1, the form relaxes to another structure in HSE06.", "r²SCAN": -0.35, "LAK": -0.35, "HSE06": -0.37}, {"member": "In:Ga:Zn = 2:1:2, cooled at 10 K/ps", "note": "Over 28 values, with a standard error of about 0.08. In 28, the form is of a sort that usually isn't the lowest at this charge. In 8, the form leaves a lasting rearrangement of the film. In 1, the form relaxes to another structure in HSE06.", "r²SCAN": -0.4}, {"member": "In:Ga:Zn = 1:1:1, cooled at 10 K/ps", "note": "Over 66 values, with a standard error of about 0.06. In 5, the form lies over another that a wider search found at its site. In 66, the form is of a sort that usually isn't the lowest at this charge. In 22, the form leaves a lasting rearrangement of the film. In 3, the form relaxes to another structure in HSE06.", "r²SCAN": -0.31, "LAK": -0.32, "HSE06": -0.32}, {"member": "In:Ga:Zn = 1:2:1, cooled at 10 K/ps", "note": "Over 31 values, with a standard error of about 0.08. In 17, the form leaves a lasting rearrangement of the film. In 31, the form is of a sort that usually isn't the lowest at this charge.", "r²SCAN": -0.23, "LAK": -0.24, "HSE06": -0.25}, {"member": "In:Ga:Zn = 1:4:1, cooled at 10 K/ps", "note": "Over 32 values, with a standard error of about 0.07. In 32, the form is of a sort that usually isn't the lowest at this charge. In 11, the form leaves a lasting rearrangement of the film. In 1, the form lies over another that a wider search found at its site.", "LAK": -0.43, "HSE06": -0.43}]}, {"quantity": "the mean over a film of the Zn 2p shift of a metal with a share of the trapped electrons at charge −1 (with two electrons trapped on metals), with the hole, in eV", "methods_and_checks": ["Plane-wave PAW DFT in VASP 6.6.1, with the potentials In_d, Ga_d_GW, Zn, O and H, at 450 eV, in a periodic amorphous cell of about 72 metal atoms, made self-consistent at the one k-point (¼, ¼, ¼). Each run begins with a rough one in PBEsol, which in a charged cell gives a BRMIX warning, as it starts from neutral atoms. Every run is a single point at a structure that r²SCAN relaxed in our DFT code, in a cell that a learned potential had quenched. A defect's structure is a minimum from a search about one site. It needn't be the lowest there, nor its charge the stable one. The cell has one defect for about 100 O, and a uniform background cancels any charge. Its O are matched to the perfect film's by the least movement, which also names any vacant site, and a distance from the defect is from the nearest of that site and its H. r²SCAN and LAK are meta-GGAs, and HSE06 is a screened hybrid. A shift is a core electron's binding energy, as XPS sees it, less its element's mean in the perfect cell. An initial-state shift has no hole, and is that of the depth of r²SCAN's 1s level, for the metals too. A shift with the hole comes from the cost in total energy of taking an electron from one atom's O 1s, In 3d, Ga 2p or Zn 2p shell and out of the cell, while the valence electrons relax, without spin, and the atoms and the other core electrons are held. That cost less the 1s level's depth is set against its mean over eight O, or two atoms of that metal, drawn at random from the perfect cell, and the difference is added to the initial-state shift. A defect's cell is aligned with the perfect one on the levels of the half of the atoms that lie furthest from the defect. The atoms described are any hydroxyl's O, the nearest metal to any H on metal and, where electrons are trapped, the nearby metal or pair of metals whose spheres gain most s electrons in r²SCAN. Beside an H, those must also match the metals that hold the electrons in our DFT code. If that leaves no O or no metal, the most changed one is added, which is that within 4 Å whose 1s level the defect moves most, up or down. In, Ga and Zn count as bonded to O within 2.65, 2.35 and 2.5 Å, and to H within 2.45, 2.2 and 2.25, and H to O within 1.3. An initial-state shift can have the wrong sign beside a defect: in our first 450 or so defects, r²SCAN's hole added 0.4 to 1.0 eV at a hydroxyl, and took 0.3 to 1.0 eV from a metal with trapped electrons, 0.2 ± 0.1 from a hydride's metal and 0.1 ± 0.2 from an O beside a vacancy. Beside a charged defect that was alone, with no free carriers, the shifts would be roughly 0.2 eV higher for each positive charge and lower for each negative one, which can be 100% of them, and that isn't added. The few drawn atoms leave the zero of the shifts with a hole unsure by about 0.04 eV, or 8% of a shift of 0.5 eV. In five defects' cells, a cutoff of 600 eV or four k-points moved r²SCAN's shifts by at most 0.01 eV, or 2% of their mean size. Between gases, such shifts were within about 5% of those of PySCF with all electrons, though each metal had only two or three gases. No larger cell was tried, and no second code has repeated a film. Against hydroxyls' measured O 1s shifts in eight crystalline hydroxides and oxyhydroxides, r²SCAN's were 14% (0.16 eV) off on average, mostly too small, which passes our bar of 25%. LAK's and HSE06's were 12% off. In amorphous InGaZnO₄, ZnGa₂O₄ and ZnAl₂O₄, seven separations of O 1s from a metal's line, less the same in that metal's own oxide, were 92% (0.23 eV) off in r²SCAN, which misses that bar, though the sources themselves scatter by 0.1 to 0.3 eV. The shifts of metal–metal bonds in GaSe and InSe had the right sign and were 33% too small, but are too few for a test. No shift at a vacancy or a hydride was checked. Sites with no such form, which can be most of them, give no value. Two sites that lead to one form count once, and a quantity is over those that have it in all its methods. The methods share their atoms, so they can agree on a difference that is only the sample's scatter."], "members": [{"member": "In:Ga:Zn = 1:0:1, cooled at 10 K/ps", "note": "Over 13 values, with a standard error of about 0.07. In 8, the form leaves a lasting rearrangement of the film. In 13, the form is of a sort that in HSE06 is almost never as stable as charge +1, except in Ga-rich films with no In. In 10, the form is shallow in r²SCAN, and may ionise in a larger cell. In 3, the form lies over another that a wider search found at its site.", "r²SCAN": -0.04, "LAK": -0.13}, {"member": "In:Ga:Zn = 2:1:2, cooled at 10 K/ps", "note": "Over 13 values, with a standard error of about 0.11. In 8, the form is shallow in r²SCAN, and may ionise in a larger cell. In 13, the form is of a sort that in HSE06 is almost never as stable as charge +1, except in Ga-rich films with no In. In 9, the form leaves a lasting rearrangement of the film. In 2, the form lies over another that a wider search found at its site.", "LAK": -0.22, "HSE06": -0.22}, {"member": "In:Ga:Zn = 1:1:1, cooled at 10 K/ps", "note": "Over 24 values, with a standard error of about 0.07. In 5, the form lies over another that a wider search found at its site. In 24, the form is of a sort that in HSE06 is almost never as stable as charge +1, except in Ga-rich films with no In. In 10, the form is shallow in r²SCAN, and may ionise in a larger cell. In 13, the form leaves a lasting rearrangement of the film. In 1, the form relaxes to another structure in HSE06.", "r²SCAN": -0.1}, {"member": "In:Ga:Zn = 1:2:1, cooled at 10 K/ps", "note": "Over 10 values, with a standard error of about 0.10. In 10, the form is of a sort that in HSE06 is almost never as stable as charge +1, except in Ga-rich films with no In. In 4, the form leaves a lasting rearrangement of the film. In 3, the form is shallow in r²SCAN, and may ionise in a larger cell.", "r²SCAN": -0.22, "LAK": -0.27, "HSE06": -0.29}, {"member": "In:Ga:Zn = 1:4:1, cooled at 10 K/ps", "note": "Over 6 values, with a standard error of about 0.09. In 2, the form is shallow in r²SCAN, and may ionise in a larger cell. In 2, the form lies over another that a wider search found at its site. In 6, the form is of a sort that in HSE06 is almost never as stable as charge +1, except in Ga-rich films with no In. In 3, the form leaves a lasting rearrangement of the film.", "r²SCAN": -0.25, "LAK": -0.31, "HSE06": -0.33}]}, {"quantity": "the mean over a film of the Zn 2p shift of the most changed metal within 4 Å at charge +1, with the hole, in eV", "methods_and_checks": ["Plane-wave PAW DFT in VASP 6.6.1, with the potentials In_d, Ga_d_GW, Zn, O and H, at 450 eV, in a periodic amorphous cell of about 72 metal atoms, made self-consistent at the one k-point (¼, ¼, ¼). Each run begins with a rough one in PBEsol, which in a charged cell gives a BRMIX warning, as it starts from neutral atoms. Every run is a single point at a structure that r²SCAN relaxed in our DFT code, in a cell that a learned potential had quenched. A defect's structure is a minimum from a search about one site. It needn't be the lowest there, nor its charge the stable one. The cell has one defect for about 100 O, and a uniform background cancels any charge. Its O are matched to the perfect film's by the least movement, which also names any vacant site, and a distance from the defect is from the nearest of that site and its H. r²SCAN and LAK are meta-GGAs, and HSE06 is a screened hybrid. A shift is a core electron's binding energy, as XPS sees it, less its element's mean in the perfect cell. An initial-state shift has no hole, and is that of the depth of r²SCAN's 1s level, for the metals too. A shift with the hole comes from the cost in total energy of taking an electron from one atom's O 1s, In 3d, Ga 2p or Zn 2p shell and out of the cell, while the valence electrons relax, without spin, and the atoms and the other core electrons are held. That cost less the 1s level's depth is set against its mean over eight O, or two atoms of that metal, drawn at random from the perfect cell, and the difference is added to the initial-state shift. A defect's cell is aligned with the perfect one on the levels of the half of the atoms that lie furthest from the defect. The atoms described are any hydroxyl's O, the nearest metal to any H on metal and, where electrons are trapped, the nearby metal or pair of metals whose spheres gain most s electrons in r²SCAN. Beside an H, those must also match the metals that hold the electrons in our DFT code. If that leaves no O or no metal, the most changed one is added, which is that within 4 Å whose 1s level the defect moves most, up or down. In, Ga and Zn count as bonded to O within 2.65, 2.35 and 2.5 Å, and to H within 2.45, 2.2 and 2.25, and H to O within 1.3. An initial-state shift can have the wrong sign beside a defect: in our first 450 or so defects, r²SCAN's hole added 0.4 to 1.0 eV at a hydroxyl, and took 0.3 to 1.0 eV from a metal with trapped electrons, 0.2 ± 0.1 from a hydride's metal and 0.1 ± 0.2 from an O beside a vacancy. Beside a charged defect that was alone, with no free carriers, the shifts would be roughly 0.2 eV higher for each positive charge and lower for each negative one, which can be 100% of them, and that isn't added. The few drawn atoms leave the zero of the shifts with a hole unsure by about 0.04 eV, or 8% of a shift of 0.5 eV. In five defects' cells, a cutoff of 600 eV or four k-points moved r²SCAN's shifts by at most 0.01 eV, or 2% of their mean size. Between gases, such shifts were within about 5% of those of PySCF with all electrons, though each metal had only two or three gases. No larger cell was tried, and no second code has repeated a film. Against hydroxyls' measured O 1s shifts in eight crystalline hydroxides and oxyhydroxides, r²SCAN's were 14% (0.16 eV) off on average, mostly too small, which passes our bar of 25%. LAK's and HSE06's were 12% off. In amorphous InGaZnO₄, ZnGa₂O₄ and ZnAl₂O₄, seven separations of O 1s from a metal's line, less the same in that metal's own oxide, were 92% (0.23 eV) off in r²SCAN, which misses that bar, though the sources themselves scatter by 0.1 to 0.3 eV. The shifts of metal–metal bonds in GaSe and InSe had the right sign and were 33% too small, but are too few for a test. No shift at a vacancy or a hydride was checked. Sites with no such form, which can be most of them, give no value. Two sites that lead to one form count once, and a quantity is over those that have it in all its methods. The methods share their atoms, so they can agree on a difference that is only the sample's scatter."], "members": [{"member": "In:Ga:Zn = 1:0:1, cooled at 10 K/ps", "note": "Over 14 values, with a standard error of about 0.08. In 4, the form leaves a lasting rearrangement of the film. In 1, the form relaxes to another structure in HSE06.", "r²SCAN": 0.32, "LAK": 0.32, "HSE06": 0.33}, {"member": "In:Ga:Zn = 2:1:2, cooled at 10 K/ps", "note": "Over 14 values, with a standard error of about 0.10. In 2, the form lies over another that a wider search found at its site. In 1, the form relaxes to another structure in HSE06. In 3, the form leaves a lasting rearrangement of the film.", "r²SCAN": 0.05, "LAK": 0.04, "HSE06": 0.05}, {"member": "In:Ga:Zn = 1:1:1, cooled at 10 K/ps", "note": "Over 27 values, with a standard error of about 0.06. In 8, the form lies over another that a wider search found at its site. In 9, the form leaves a lasting rearrangement of the film. In 1, the form relaxes to another structure in HSE06."}, {"member": "In:Ga:Zn = 1:2:1, cooled at 10 K/ps", "note": "Over 13 values, with a standard error of about 0.09. In 2, the form lies over another that a wider search found at its site. In 3, the form leaves a lasting rearrangement of the film.", "r²SCAN": 0.28, "LAK": 0.28, "HSE06": 0.29}, {"member": "In:Ga:Zn = 1:4:1, cooled at 10 K/ps", "note": "Over 5 values, with a standard error of about 0.23. In 2, the form leaves a lasting rearrangement of the film.", "r²SCAN": 0.38, "LAK": 0.39, "HSE06": 0.4}]}, {"quantity": "the mean over a film of the Zn 2p shift of the nearest metal to an H on metal at charge −1, with the hole, in eV", "methods_and_checks": ["Plane-wave PAW DFT in VASP 6.6.1, with the potentials In_d, Ga_d_GW, Zn, O and H, at 450 eV, in a periodic amorphous cell of about 72 metal atoms, made self-consistent at the one k-point (¼, ¼, ¼). Each run begins with a rough one in PBEsol, which in a charged cell gives a BRMIX warning, as it starts from neutral atoms. Every run is a single point at a structure that r²SCAN relaxed in our DFT code, in a cell that a learned potential had quenched. A defect's structure is a minimum from a search about one site. It needn't be the lowest there, nor its charge the stable one. The cell has one defect for about 100 O, and a uniform background cancels any charge. Its O are matched to the perfect film's by the least movement, which also names any vacant site, and a distance from the defect is from the nearest of that site and its H. r²SCAN and LAK are meta-GGAs, and HSE06 is a screened hybrid. A shift is a core electron's binding energy, as XPS sees it, less its element's mean in the perfect cell. An initial-state shift has no hole, and is that of the depth of r²SCAN's 1s level, for the metals too. A shift with the hole comes from the cost in total energy of taking an electron from one atom's O 1s, In 3d, Ga 2p or Zn 2p shell and out of the cell, while the valence electrons relax, without spin, and the atoms and the other core electrons are held. That cost less the 1s level's depth is set against its mean over eight O, or two atoms of that metal, drawn at random from the perfect cell, and the difference is added to the initial-state shift. A defect's cell is aligned with the perfect one on the levels of the half of the atoms that lie furthest from the defect. The atoms described are any hydroxyl's O, the nearest metal to any H on metal and, where electrons are trapped, the nearby metal or pair of metals whose spheres gain most s electrons in r²SCAN. Beside an H, those must also match the metals that hold the electrons in our DFT code. If that leaves no O or no metal, the most changed one is added, which is that within 4 Å whose 1s level the defect moves most, up or down. In, Ga and Zn count as bonded to O within 2.65, 2.35 and 2.5 Å, and to H within 2.45, 2.2 and 2.25, and H to O within 1.3. An initial-state shift can have the wrong sign beside a defect: in our first 450 or so defects, r²SCAN's hole added 0.4 to 1.0 eV at a hydroxyl, and took 0.3 to 1.0 eV from a metal with trapped electrons, 0.2 ± 0.1 from a hydride's metal and 0.1 ± 0.2 from an O beside a vacancy. Beside a charged defect that was alone, with no free carriers, the shifts would be roughly 0.2 eV higher for each positive charge and lower for each negative one, which can be 100% of them, and that isn't added. The few drawn atoms leave the zero of the shifts with a hole unsure by about 0.04 eV, or 8% of a shift of 0.5 eV. In five defects' cells, a cutoff of 600 eV or four k-points moved r²SCAN's shifts by at most 0.01 eV, or 2% of their mean size. Between gases, such shifts were within about 5% of those of PySCF with all electrons, though each metal had only two or three gases. No larger cell was tried, and no second code has repeated a film. Against hydroxyls' measured O 1s shifts in eight crystalline hydroxides and oxyhydroxides, r²SCAN's were 14% (0.16 eV) off on average, mostly too small, which passes our bar of 25%. LAK's and HSE06's were 12% off. In amorphous InGaZnO₄, ZnGa₂O₄ and ZnAl₂O₄, seven separations of O 1s from a metal's line, less the same in that metal's own oxide, were 92% (0.23 eV) off in r²SCAN, which misses that bar, though the sources themselves scatter by 0.1 to 0.3 eV. The shifts of metal–metal bonds in GaSe and InSe had the right sign and were 33% too small, but are too few for a test. No shift at a vacancy or a hydride was checked. Sites with no such form, which can be most of them, give no value. Two sites that lead to one form count once, and a quantity is over those that have it in all its methods. The methods share their atoms, so they can agree on a difference that is only the sample's scatter."], "members": [{"member": "In:Ga:Zn = 1:0:1, cooled at 10 K/ps", "note": "Over 18 values, with a standard error of about 0.06. In 18, the form is of a sort that usually isn't the lowest at this charge. In 9, the form leaves a lasting rearrangement of the film. In 1, the form is shallow in r²SCAN, and may ionise in a larger cell.", "r²SCAN": 0.03, "LAK": -0.01, "HSE06": 0.01}, {"member": "In:Ga:Zn = 2:1:2, cooled at 10 K/ps", "note": "Over 16 values, with a standard error of about 0.08. In 16, the form is of a sort that usually isn't the lowest at this charge. In 4, the form leaves a lasting rearrangement of the film.", "r²SCAN": -0.07, "HSE06": -0.1}, {"member": "In:Ga:Zn = 1:1:1, cooled at 10 K/ps", "note": "Over 31 values, with a standard error of about 0.04. In 31, the form is of a sort that usually isn't the lowest at this charge. In 9, the form leaves a lasting rearrangement of the film. In 2, the form lies over another that a wider search found at its site.", "r²SCAN": -0.04, "LAK": -0.06, "HSE06": -0.06}, {"member": "In:Ga:Zn = 1:2:1, cooled at 10 K/ps", "note": "Over 12 values, with a standard error of about 0.08. In 12, the form is of a sort that usually isn't the lowest at this charge. In 7, the form leaves a lasting rearrangement of the film.", "r²SCAN": -0.03, "LAK": -0.04, "HSE06": -0.06}, {"member": "In:Ga:Zn = 1:4:1, cooled at 10 K/ps", "note": "Over 5 values, with a standard error of about 0.15. In 5, the form is of a sort that usually isn't the lowest at this charge. In 1, the form leaves a lasting rearrangement of the film.", "r²SCAN": 0.03, "LAK": 0.0, "HSE06": 0.0}]}, {"quantity": "the mean over a film of the change from the perfect film in the mean initial-state shift of the O other than a hydroxyl's within 4 Å of the defect at charge +1, in eV", "methods_and_checks": ["Plane-wave PAW DFT in VASP 6.6.1, with the potentials In_d, Ga_d_GW, Zn, O and H, at 450 eV, in a periodic amorphous cell of about 72 metal atoms, made self-consistent at the one k-point (¼, ¼, ¼). Each run begins with a rough one in PBEsol, which in a charged cell gives a BRMIX warning, as it starts from neutral atoms. Every run is a single point at a structure that r²SCAN relaxed in our DFT code, in a cell that a learned potential had quenched. A defect's structure is a minimum from a search about one site. It needn't be the lowest there, nor its charge the stable one. The cell has one defect for about 100 O, and a uniform background cancels any charge. Its O are matched to the perfect film's by the least movement, which also names any vacant site, and a distance from the defect is from the nearest of that site and its H. r²SCAN and LAK are meta-GGAs, and HSE06 is a screened hybrid. A shift is a core electron's binding energy, as XPS sees it, less its element's mean in the perfect cell. An initial-state shift has no hole, and is that of the depth of r²SCAN's 1s level, for the metals too. A shift with the hole comes from the cost in total energy of taking an electron from one atom's O 1s, In 3d, Ga 2p or Zn 2p shell and out of the cell, while the valence electrons relax, without spin, and the atoms and the other core electrons are held. That cost less the 1s level's depth is set against its mean over eight O, or two atoms of that metal, drawn at random from the perfect cell, and the difference is added to the initial-state shift. A defect's cell is aligned with the perfect one on the levels of the half of the atoms that lie furthest from the defect. The atoms described are any hydroxyl's O, the nearest metal to any H on metal and, where electrons are trapped, the nearby metal or pair of metals whose spheres gain most s electrons in r²SCAN. Beside an H, those must also match the metals that hold the electrons in our DFT code. If that leaves no O or no metal, the most changed one is added, which is that within 4 Å whose 1s level the defect moves most, up or down. In, Ga and Zn count as bonded to O within 2.65, 2.35 and 2.5 Å, and to H within 2.45, 2.2 and 2.25, and H to O within 1.3. An initial-state shift can have the wrong sign beside a defect: in our first 450 or so defects, r²SCAN's hole added 0.4 to 1.0 eV at a hydroxyl, and took 0.3 to 1.0 eV from a metal with trapped electrons, 0.2 ± 0.1 from a hydride's metal and 0.1 ± 0.2 from an O beside a vacancy. Beside a charged defect that was alone, with no free carriers, the shifts would be roughly 0.2 eV higher for each positive charge and lower for each negative one, which can be 100% of them, and that isn't added. The few drawn atoms leave the zero of the shifts with a hole unsure by about 0.04 eV, or 8% of a shift of 0.5 eV. In five defects' cells, a cutoff of 600 eV or four k-points moved r²SCAN's shifts by at most 0.01 eV, or 2% of their mean size. Between gases, such shifts were within about 5% of those of PySCF with all electrons, though each metal had only two or three gases. No larger cell was tried, and no second code has repeated a film. Against hydroxyls' measured O 1s shifts in eight crystalline hydroxides and oxyhydroxides, r²SCAN's were 14% (0.16 eV) off on average, mostly too small, which passes our bar of 25%. LAK's and HSE06's were 12% off. In amorphous InGaZnO₄, ZnGa₂O₄ and ZnAl₂O₄, seven separations of O 1s from a metal's line, less the same in that metal's own oxide, were 92% (0.23 eV) off in r²SCAN, which misses that bar, though the sources themselves scatter by 0.1 to 0.3 eV. The shifts of metal–metal bonds in GaSe and InSe had the right sign and were 33% too small, but are too few for a test. No shift at a vacancy or a hydride was checked. Sites with no such form, which can be most of them, give no value. Two sites that lead to one form count once, and a quantity is over those that have it in all its methods. The methods share their atoms, so they can agree on a difference that is only the sample's scatter."], "members": [{"member": "In:Ga:Zn = 1:0:1, cooled at 10 K/ps", "note": "Over 28 values, with a standard error of about 0.01. In 11, the form leaves a lasting rearrangement of the film. In 1, the form relaxes to another structure in HSE06. In 1, the form lies over another that a wider search found at its site.", "r²SCAN": 0.07}, {"member": "In:Ga:Zn = 2:1:2, cooled at 10 K/ps", "note": "Over 28 values, with a standard error of about 0.02. In 8, the form leaves a lasting rearrangement of the film. In 5, the form lies over another that a wider search found at its site. In 1, the form relaxes to another structure in HSE06.", "r²SCAN": 0.08}, {"member": "In:Ga:Zn = 1:1:1, cooled at 10 K/ps", "note": "Over 66 values, with a standard error of about 0.01. In 13, the form lies over another that a wider search found at its site. In 21, the form leaves a lasting rearrangement of the film. In 1, the form relaxes to another structure in HSE06.", "r²SCAN": 0.08}, {"member": "In:Ga:Zn = 1:2:1, cooled at 10 K/ps", "note": "Over 32 values, with a standard error of about 0.01. In 2, the form lies over another that a wider search found at its site. In 7, the form leaves a lasting rearrangement of the film.", "r²SCAN": 0.11}, {"member": "In:Ga:Zn = 1:4:1, cooled at 10 K/ps", "note": "Over 32 values, with a standard error of about 0.01. In 5, the form leaves a lasting rearrangement of the film. In 2, the form lies over another that a wider search found at its site."}]}, {"quantity": "the mean over a film of the change from the perfect film in the mean initial-state shift of the O other than a hydroxyl's within 4 Å of the defect at charge −1 (with two electrons trapped on metals), in eV", "methods_and_checks": ["Plane-wave PAW DFT in VASP 6.6.1, with the potentials In_d, Ga_d_GW, Zn, O and H, at 450 eV, in a periodic amorphous cell of about 72 metal atoms, made self-consistent at the one k-point (¼, ¼, ¼). Each run begins with a rough one in PBEsol, which in a charged cell gives a BRMIX warning, as it starts from neutral atoms. Every run is a single point at a structure that r²SCAN relaxed in our DFT code, in a cell that a learned potential had quenched. A defect's structure is a minimum from a search about one site. It needn't be the lowest there, nor its charge the stable one. The cell has one defect for about 100 O, and a uniform background cancels any charge. Its O are matched to the perfect film's by the least movement, which also names any vacant site, and a distance from the defect is from the nearest of that site and its H. r²SCAN and LAK are meta-GGAs, and HSE06 is a screened hybrid. A shift is a core electron's binding energy, as XPS sees it, less its element's mean in the perfect cell. An initial-state shift has no hole, and is that of the depth of r²SCAN's 1s level, for the metals too. A shift with the hole comes from the cost in total energy of taking an electron from one atom's O 1s, In 3d, Ga 2p or Zn 2p shell and out of the cell, while the valence electrons relax, without spin, and the atoms and the other core electrons are held. That cost less the 1s level's depth is set against its mean over eight O, or two atoms of that metal, drawn at random from the perfect cell, and the difference is added to the initial-state shift. A defect's cell is aligned with the perfect one on the levels of the half of the atoms that lie furthest from the defect. The atoms described are any hydroxyl's O, the nearest metal to any H on metal and, where electrons are trapped, the nearby metal or pair of metals whose spheres gain most s electrons in r²SCAN. Beside an H, those must also match the metals that hold the electrons in our DFT code. If that leaves no O or no metal, the most changed one is added, which is that within 4 Å whose 1s level the defect moves most, up or down. In, Ga and Zn count as bonded to O within 2.65, 2.35 and 2.5 Å, and to H within 2.45, 2.2 and 2.25, and H to O within 1.3. An initial-state shift can have the wrong sign beside a defect: in our first 450 or so defects, r²SCAN's hole added 0.4 to 1.0 eV at a hydroxyl, and took 0.3 to 1.0 eV from a metal with trapped electrons, 0.2 ± 0.1 from a hydride's metal and 0.1 ± 0.2 from an O beside a vacancy. Beside a charged defect that was alone, with no free carriers, the shifts would be roughly 0.2 eV higher for each positive charge and lower for each negative one, which can be 100% of them, and that isn't added. The few drawn atoms leave the zero of the shifts with a hole unsure by about 0.04 eV, or 8% of a shift of 0.5 eV. In five defects' cells, a cutoff of 600 eV or four k-points moved r²SCAN's shifts by at most 0.01 eV, or 2% of their mean size. Between gases, such shifts were within about 5% of those of PySCF with all electrons, though each metal had only two or three gases. No larger cell was tried, and no second code has repeated a film. Against hydroxyls' measured O 1s shifts in eight crystalline hydroxides and oxyhydroxides, r²SCAN's were 14% (0.16 eV) off on average, mostly too small, which passes our bar of 25%. LAK's and HSE06's were 12% off. In amorphous InGaZnO₄, ZnGa₂O₄ and ZnAl₂O₄, seven separations of O 1s from a metal's line, less the same in that metal's own oxide, were 92% (0.23 eV) off in r²SCAN, which misses that bar, though the sources themselves scatter by 0.1 to 0.3 eV. The shifts of metal–metal bonds in GaSe and InSe had the right sign and were 33% too small, but are too few for a test. No shift at a vacancy or a hydride was checked. Sites with no such form, which can be most of them, give no value. Two sites that lead to one form count once, and a quantity is over those that have it in all its methods. The methods share their atoms, so they can agree on a difference that is only the sample's scatter."], "members": [{"member": "In:Ga:Zn = 1:0:1, cooled at 10 K/ps", "note": "Over 30 values, with a standard error of about 0.02. In 16, the form leaves a lasting rearrangement of the film. In 30, the form is of a sort that in HSE06 is almost never as stable as charge +1, except in Ga-rich films with no In. In 24, the form is shallow in r²SCAN, and may ionise in a larger cell. In 6, the form lies over another that a wider search found at its site. In 1, the form relaxes to another structure in HSE06.", "r²SCAN": -0.06}, {"member": "In:Ga:Zn = 2:1:2, cooled at 10 K/ps", "note": "Over 30 values, with a standard error of about 0.02. In 19, the form is shallow in r²SCAN, and may ionise in a larger cell. In 19, the form leaves a lasting rearrangement of the film. In 30, the form is of a sort that in HSE06 is almost never as stable as charge +1, except in Ga-rich films with no In. In 6, the form lies over another that a wider search found at its site. In 2, the form relaxes to another structure in HSE06.", "r²SCAN": -0.05}, {"member": "In:Ga:Zn = 1:1:1, cooled at 10 K/ps", "note": "Over 64 values, with a standard error of about 0.01. In 30, the form is shallow in r²SCAN, and may ionise in a larger cell. In 41, the form leaves a lasting rearrangement of the film. In 15, the form lies over another that a wider search found at its site. In 64, the form is of a sort that in HSE06 is almost never as stable as charge +1, except in Ga-rich films with no In. In 4, the form relaxes to another structure in HSE06.", "r²SCAN": -0.05}, {"member": "In:Ga:Zn = 1:2:1, cooled at 10 K/ps", "note": "Over 33 values, with a standard error of about 0.02. In 33, the form is of a sort that in HSE06 is almost never as stable as charge +1, except in Ga-rich films with no In. In 22, the form leaves a lasting rearrangement of the film. In 4, the form lies over another that a wider search found at its site. In 12, the form is shallow in r²SCAN, and may ionise in a larger cell.", "r²SCAN": -0.04}, {"member": "In:Ga:Zn = 1:4:1, cooled at 10 K/ps", "note": "Over 34 values, with a standard error of about 0.02. In 18, the form leaves a lasting rearrangement of the film. In 34, the form is of a sort that in HSE06 is almost never as stable as charge +1, except in Ga-rich films with no In. In 6, the form is shallow in r²SCAN, and may ionise in a larger cell. In 5, the form lies over another that a wider search found at its site. In 1, the form relaxes to another structure in HSE06.", "r²SCAN": -0.09}]}, {"quantity": "the mean over a film of the change from the perfect film in the mean initial-state shift of the O within 4 Å of the defect at charge −1, in eV", "methods_and_checks": ["Plane-wave PAW DFT in VASP 6.6.1, with the potentials In_d, Ga_d_GW, Zn, O and H, at 450 eV, in a periodic amorphous cell of about 72 metal atoms, made self-consistent at the one k-point (¼, ¼, ¼). Each run begins with a rough one in PBEsol, which in a charged cell gives a BRMIX warning, as it starts from neutral atoms. Every run is a single point at a structure that r²SCAN relaxed in our DFT code, in a cell that a learned potential had quenched. A defect's structure is a minimum from a search about one site. It needn't be the lowest there, nor its charge the stable one. The cell has one defect for about 100 O, and a uniform background cancels any charge. Its O are matched to the perfect film's by the least movement, which also names any vacant site, and a distance from the defect is from the nearest of that site and its H. r²SCAN and LAK are meta-GGAs, and HSE06 is a screened hybrid. A shift is a core electron's binding energy, as XPS sees it, less its element's mean in the perfect cell. An initial-state shift has no hole, and is that of the depth of r²SCAN's 1s level, for the metals too. A shift with the hole comes from the cost in total energy of taking an electron from one atom's O 1s, In 3d, Ga 2p or Zn 2p shell and out of the cell, while the valence electrons relax, without spin, and the atoms and the other core electrons are held. That cost less the 1s level's depth is set against its mean over eight O, or two atoms of that metal, drawn at random from the perfect cell, and the difference is added to the initial-state shift. A defect's cell is aligned with the perfect one on the levels of the half of the atoms that lie furthest from the defect. The atoms described are any hydroxyl's O, the nearest metal to any H on metal and, where electrons are trapped, the nearby metal or pair of metals whose spheres gain most s electrons in r²SCAN. Beside an H, those must also match the metals that hold the electrons in our DFT code. If that leaves no O or no metal, the most changed one is added, which is that within 4 Å whose 1s level the defect moves most, up or down. In, Ga and Zn count as bonded to O within 2.65, 2.35 and 2.5 Å, and to H within 2.45, 2.2 and 2.25, and H to O within 1.3. An initial-state shift can have the wrong sign beside a defect: in our first 450 or so defects, r²SCAN's hole added 0.4 to 1.0 eV at a hydroxyl, and took 0.3 to 1.0 eV from a metal with trapped electrons, 0.2 ± 0.1 from a hydride's metal and 0.1 ± 0.2 from an O beside a vacancy. Beside a charged defect that was alone, with no free carriers, the shifts would be roughly 0.2 eV higher for each positive charge and lower for each negative one, which can be 100% of them, and that isn't added. The few drawn atoms leave the zero of the shifts with a hole unsure by about 0.04 eV, or 8% of a shift of 0.5 eV. In five defects' cells, a cutoff of 600 eV or four k-points moved r²SCAN's shifts by at most 0.01 eV, or 2% of their mean size. Between gases, such shifts were within about 5% of those of PySCF with all electrons, though each metal had only two or three gases. No larger cell was tried, and no second code has repeated a film. Against hydroxyls' measured O 1s shifts in eight crystalline hydroxides and oxyhydroxides, r²SCAN's were 14% (0.16 eV) off on average, mostly too small, which passes our bar of 25%. LAK's and HSE06's were 12% off. In amorphous InGaZnO₄, ZnGa₂O₄ and ZnAl₂O₄, seven separations of O 1s from a metal's line, less the same in that metal's own oxide, were 92% (0.23 eV) off in r²SCAN, which misses that bar, though the sources themselves scatter by 0.1 to 0.3 eV. The shifts of metal–metal bonds in GaSe and InSe had the right sign and were 33% too small, but are too few for a test. No shift at a vacancy or a hydride was checked. Sites with no such form, which can be most of them, give no value. Two sites that lead to one form count once, and a quantity is over those that have it in all its methods. The methods share their atoms, so they can agree on a difference that is only the sample's scatter."], "members": [{"member": "In:Ga:Zn = 1:0:1, cooled at 10 K/ps", "note": "Over 29 values, with a standard error of about 0.02. In 29, the form is of a sort that usually isn't the lowest at this charge. In 11, the form leaves a lasting rearrangement of the film. In 1, the form is shallow in r²SCAN, and may ionise in a larger cell. In 1, the form lies over another that a wider search found at its site. In 1, the form relaxes to another structure in HSE06.", "r²SCAN": -0.09}, {"member": "In:Ga:Zn = 2:1:2, cooled at 10 K/ps", "note": "Over 28 values, with a standard error of about 0.02. In 28, the form is of a sort that usually isn't the lowest at this charge. In 8, the form leaves a lasting rearrangement of the film. In 1, the form relaxes to another structure in HSE06.", "r²SCAN": -0.09}, {"member": "In:Ga:Zn = 1:1:1, cooled at 10 K/ps", "note": "Over 66 values, with a standard error of about 0.01. In 5, the form lies over another that a wider search found at its site. In 66, the form is of a sort that usually isn't the lowest at this charge. In 22, the form leaves a lasting rearrangement of the film. In 3, the form relaxes to another structure in HSE06."}, {"member": "In:Ga:Zn = 1:2:1, cooled at 10 K/ps", "note": "Over 31 values, with a standard error of about 0.02. In 17, the form leaves a lasting rearrangement of the film. In 31, the form is of a sort that usually isn't the lowest at this charge.", "r²SCAN": -0.08}, {"member": "In:Ga:Zn = 1:4:1, cooled at 10 K/ps", "note": "Over 32 values, with a standard error of about 0.01. In 32, the form is of a sort that usually isn't the lowest at this charge. In 11, the form leaves a lasting rearrangement of the film. In 1, the form lies over another that a wider search found at its site."}]}, {"quantity": "the mean over a film of the change from the perfect film in the number of the cell's O other than a hydroxyl's with an initial-state shift of over +0.8 eV at charge +1", "methods_and_checks": ["Plane-wave PAW DFT in VASP 6.6.1, with the potentials In_d, Ga_d_GW, Zn, O and H, at 450 eV, in a periodic amorphous cell of about 72 metal atoms, made self-consistent at the one k-point (¼, ¼, ¼). Each run begins with a rough one in PBEsol, which in a charged cell gives a BRMIX warning, as it starts from neutral atoms. Every run is a single point at a structure that r²SCAN relaxed in our DFT code, in a cell that a learned potential had quenched. A defect's structure is a minimum from a search about one site. It needn't be the lowest there, nor its charge the stable one. The cell has one defect for about 100 O, and a uniform background cancels any charge. Its O are matched to the perfect film's by the least movement, which also names any vacant site, and a distance from the defect is from the nearest of that site and its H. r²SCAN and LAK are meta-GGAs, and HSE06 is a screened hybrid. A shift is a core electron's binding energy, as XPS sees it, less its element's mean in the perfect cell. An initial-state shift has no hole, and is that of the depth of r²SCAN's 1s level, for the metals too. A shift with the hole comes from the cost in total energy of taking an electron from one atom's O 1s, In 3d, Ga 2p or Zn 2p shell and out of the cell, while the valence electrons relax, without spin, and the atoms and the other core electrons are held. That cost less the 1s level's depth is set against its mean over eight O, or two atoms of that metal, drawn at random from the perfect cell, and the difference is added to the initial-state shift. A defect's cell is aligned with the perfect one on the levels of the half of the atoms that lie furthest from the defect. The atoms described are any hydroxyl's O, the nearest metal to any H on metal and, where electrons are trapped, the nearby metal or pair of metals whose spheres gain most s electrons in r²SCAN. Beside an H, those must also match the metals that hold the electrons in our DFT code. If that leaves no O or no metal, the most changed one is added, which is that within 4 Å whose 1s level the defect moves most, up or down. In, Ga and Zn count as bonded to O within 2.65, 2.35 and 2.5 Å, and to H within 2.45, 2.2 and 2.25, and H to O within 1.3. An initial-state shift can have the wrong sign beside a defect: in our first 450 or so defects, r²SCAN's hole added 0.4 to 1.0 eV at a hydroxyl, and took 0.3 to 1.0 eV from a metal with trapped electrons, 0.2 ± 0.1 from a hydride's metal and 0.1 ± 0.2 from an O beside a vacancy. Beside a charged defect that was alone, with no free carriers, the shifts would be roughly 0.2 eV higher for each positive charge and lower for each negative one, which can be 100% of them, and that isn't added. The few drawn atoms leave the zero of the shifts with a hole unsure by about 0.04 eV, or 8% of a shift of 0.5 eV. In five defects' cells, a cutoff of 600 eV or four k-points moved r²SCAN's shifts by at most 0.01 eV, or 2% of their mean size. Between gases, such shifts were within about 5% of those of PySCF with all electrons, though each metal had only two or three gases. No larger cell was tried, and no second code has repeated a film. Against hydroxyls' measured O 1s shifts in eight crystalline hydroxides and oxyhydroxides, r²SCAN's were 14% (0.16 eV) off on average, mostly too small, which passes our bar of 25%. LAK's and HSE06's were 12% off. In amorphous InGaZnO₄, ZnGa₂O₄ and ZnAl₂O₄, seven separations of O 1s from a metal's line, less the same in that metal's own oxide, were 92% (0.23 eV) off in r²SCAN, which misses that bar, though the sources themselves scatter by 0.1 to 0.3 eV. The shifts of metal–metal bonds in GaSe and InSe had the right sign and were 33% too small, but are too few for a test. No shift at a vacancy or a hydride was checked. Sites with no such form, which can be most of them, give no value. Two sites that lead to one form count once, and a quantity is over those that have it in all its methods. The methods share their atoms, so they can agree on a difference that is only the sample's scatter."], "members": [{"member": "In:Ga:Zn = 1:0:1, cooled at 10 K/ps", "note": "Over 28 values, with a standard error of about 0.08. In 11, the form leaves a lasting rearrangement of the film. In 1, the form relaxes to another structure in HSE06. In 1, the form lies over another that a wider search found at its site.", "r²SCAN": 0.04}, {"member": "In:Ga:Zn = 2:1:2, cooled at 10 K/ps", "note": "Over 28 values, with a standard error of about 0.22. In 8, the form leaves a lasting rearrangement of the film. In 5, the form lies over another that a wider search found at its site. In 1, the form relaxes to another structure in HSE06.", "r²SCAN": -0.36}, {"member": "In:Ga:Zn = 1:1:1, cooled at 10 K/ps", "note": "Over 66 values, with a standard error of about 0.11. In 13, the form lies over another that a wider search found at its site. In 21, the form leaves a lasting rearrangement of the film. In 1, the form relaxes to another structure in HSE06."}, {"member": "In:Ga:Zn = 1:2:1, cooled at 10 K/ps", "note": "Over 32 values, with a standard error of about 0.22. In 2, the form lies over another that a wider search found at its site. In 7, the form leaves a lasting rearrangement of the film.", "r²SCAN": 0.5}, {"member": "In:Ga:Zn = 1:4:1, cooled at 10 K/ps", "note": "Over 32 values, with a standard error of about 0.12. In 5, the form leaves a lasting rearrangement of the film. In 2, the form lies over another that a wider search found at its site.", "r²SCAN": 0.53}]}, {"quantity": "the mean over a film of the change from the perfect film in the number of the cell's O other than a hydroxyl's with an initial-state shift of over +0.8 eV at charge −1 (with two electrons trapped on metals)", "methods_and_checks": ["Plane-wave PAW DFT in VASP 6.6.1, with the potentials In_d, Ga_d_GW, Zn, O and H, at 450 eV, in a periodic amorphous cell of about 72 metal atoms, made self-consistent at the one k-point (¼, ¼, ¼). Each run begins with a rough one in PBEsol, which in a charged cell gives a BRMIX warning, as it starts from neutral atoms. Every run is a single point at a structure that r²SCAN relaxed in our DFT code, in a cell that a learned potential had quenched. A defect's structure is a minimum from a search about one site. It needn't be the lowest there, nor its charge the stable one. The cell has one defect for about 100 O, and a uniform background cancels any charge. Its O are matched to the perfect film's by the least movement, which also names any vacant site, and a distance from the defect is from the nearest of that site and its H. r²SCAN and LAK are meta-GGAs, and HSE06 is a screened hybrid. A shift is a core electron's binding energy, as XPS sees it, less its element's mean in the perfect cell. An initial-state shift has no hole, and is that of the depth of r²SCAN's 1s level, for the metals too. A shift with the hole comes from the cost in total energy of taking an electron from one atom's O 1s, In 3d, Ga 2p or Zn 2p shell and out of the cell, while the valence electrons relax, without spin, and the atoms and the other core electrons are held. That cost less the 1s level's depth is set against its mean over eight O, or two atoms of that metal, drawn at random from the perfect cell, and the difference is added to the initial-state shift. A defect's cell is aligned with the perfect one on the levels of the half of the atoms that lie furthest from the defect. The atoms described are any hydroxyl's O, the nearest metal to any H on metal and, where electrons are trapped, the nearby metal or pair of metals whose spheres gain most s electrons in r²SCAN. Beside an H, those must also match the metals that hold the electrons in our DFT code. If that leaves no O or no metal, the most changed one is added, which is that within 4 Å whose 1s level the defect moves most, up or down. In, Ga and Zn count as bonded to O within 2.65, 2.35 and 2.5 Å, and to H within 2.45, 2.2 and 2.25, and H to O within 1.3. An initial-state shift can have the wrong sign beside a defect: in our first 450 or so defects, r²SCAN's hole added 0.4 to 1.0 eV at a hydroxyl, and took 0.3 to 1.0 eV from a metal with trapped electrons, 0.2 ± 0.1 from a hydride's metal and 0.1 ± 0.2 from an O beside a vacancy. Beside a charged defect that was alone, with no free carriers, the shifts would be roughly 0.2 eV higher for each positive charge and lower for each negative one, which can be 100% of them, and that isn't added. The few drawn atoms leave the zero of the shifts with a hole unsure by about 0.04 eV, or 8% of a shift of 0.5 eV. In five defects' cells, a cutoff of 600 eV or four k-points moved r²SCAN's shifts by at most 0.01 eV, or 2% of their mean size. Between gases, such shifts were within about 5% of those of PySCF with all electrons, though each metal had only two or three gases. No larger cell was tried, and no second code has repeated a film. Against hydroxyls' measured O 1s shifts in eight crystalline hydroxides and oxyhydroxides, r²SCAN's were 14% (0.16 eV) off on average, mostly too small, which passes our bar of 25%. LAK's and HSE06's were 12% off. In amorphous InGaZnO₄, ZnGa₂O₄ and ZnAl₂O₄, seven separations of O 1s from a metal's line, less the same in that metal's own oxide, were 92% (0.23 eV) off in r²SCAN, which misses that bar, though the sources themselves scatter by 0.1 to 0.3 eV. The shifts of metal–metal bonds in GaSe and InSe had the right sign and were 33% too small, but are too few for a test. No shift at a vacancy or a hydride was checked. Sites with no such form, which can be most of them, give no value. Two sites that lead to one form count once, and a quantity is over those that have it in all its methods. The methods share their atoms, so they can agree on a difference that is only the sample's scatter."], "members": [{"member": "In:Ga:Zn = 1:0:1, cooled at 10 K/ps", "note": "Over 30 values, with a standard error of about 0.07. In 16, the form leaves a lasting rearrangement of the film. In 30, the form is of a sort that in HSE06 is almost never as stable as charge +1, except in Ga-rich films with no In. In 24, the form is shallow in r²SCAN, and may ionise in a larger cell. In 6, the form lies over another that a wider search found at its site. In 1, the form relaxes to another structure in HSE06.", "r²SCAN": 0.0}, {"member": "In:Ga:Zn = 2:1:2, cooled at 10 K/ps", "note": "Over 30 values, with a standard error of about 0.23. In 19, the form is shallow in r²SCAN, and may ionise in a larger cell. In 19, the form leaves a lasting rearrangement of the film. In 30, the form is of a sort that in HSE06 is almost never as stable as charge +1, except in Ga-rich films with no In. In 6, the form lies over another that a wider search found at its site. In 2, the form relaxes to another structure in HSE06.", "r²SCAN": -0.5}, {"member": "In:Ga:Zn = 1:1:1, cooled at 10 K/ps", "note": "Over 64 values, with a standard error of about 0.12. In 30, the form is shallow in r²SCAN, and may ionise in a larger cell. In 41, the form leaves a lasting rearrangement of the film. In 15, the form lies over another that a wider search found at its site. In 64, the form is of a sort that in HSE06 is almost never as stable as charge +1, except in Ga-rich films with no In. In 4, the form relaxes to another structure in HSE06.", "r²SCAN": -0.05}, {"member": "In:Ga:Zn = 1:2:1, cooled at 10 K/ps", "note": "Over 33 values, with a standard error of about 0.20. In 33, the form is of a sort that in HSE06 is almost never as stable as charge +1, except in Ga-rich films with no In. In 22, the form leaves a lasting rearrangement of the film. In 4, the form lies over another that a wider search found at its site. In 12, the form is shallow in r²SCAN, and may ionise in a larger cell.", "r²SCAN": 0.0}, {"member": "In:Ga:Zn = 1:4:1, cooled at 10 K/ps", "note": "Over 34 values, with a standard error of about 0.20. In 18, the form leaves a lasting rearrangement of the film. In 34, the form is of a sort that in HSE06 is almost never as stable as charge +1, except in Ga-rich films with no In. In 6, the form is shallow in r²SCAN, and may ionise in a larger cell. In 5, the form lies over another that a wider search found at its site. In 1, the form relaxes to another structure in HSE06.", "r²SCAN": -0.26}]}, {"quantity": "the mean over a film of the change from the perfect film in the number of the cell's O with an initial-state shift of over +0.8 eV at charge −1", "methods_and_checks": ["Plane-wave PAW DFT in VASP 6.6.1, with the potentials In_d, Ga_d_GW, Zn, O and H, at 450 eV, in a periodic amorphous cell of about 72 metal atoms, made self-consistent at the one k-point (¼, ¼, ¼). Each run begins with a rough one in PBEsol, which in a charged cell gives a BRMIX warning, as it starts from neutral atoms. Every run is a single point at a structure that r²SCAN relaxed in our DFT code, in a cell that a learned potential had quenched. A defect's structure is a minimum from a search about one site. It needn't be the lowest there, nor its charge the stable one. The cell has one defect for about 100 O, and a uniform background cancels any charge. Its O are matched to the perfect film's by the least movement, which also names any vacant site, and a distance from the defect is from the nearest of that site and its H. r²SCAN and LAK are meta-GGAs, and HSE06 is a screened hybrid. A shift is a core electron's binding energy, as XPS sees it, less its element's mean in the perfect cell. An initial-state shift has no hole, and is that of the depth of r²SCAN's 1s level, for the metals too. A shift with the hole comes from the cost in total energy of taking an electron from one atom's O 1s, In 3d, Ga 2p or Zn 2p shell and out of the cell, while the valence electrons relax, without spin, and the atoms and the other core electrons are held. That cost less the 1s level's depth is set against its mean over eight O, or two atoms of that metal, drawn at random from the perfect cell, and the difference is added to the initial-state shift. A defect's cell is aligned with the perfect one on the levels of the half of the atoms that lie furthest from the defect. The atoms described are any hydroxyl's O, the nearest metal to any H on metal and, where electrons are trapped, the nearby metal or pair of metals whose spheres gain most s electrons in r²SCAN. Beside an H, those must also match the metals that hold the electrons in our DFT code. If that leaves no O or no metal, the most changed one is added, which is that within 4 Å whose 1s level the defect moves most, up or down. In, Ga and Zn count as bonded to O within 2.65, 2.35 and 2.5 Å, and to H within 2.45, 2.2 and 2.25, and H to O within 1.3. An initial-state shift can have the wrong sign beside a defect: in our first 450 or so defects, r²SCAN's hole added 0.4 to 1.0 eV at a hydroxyl, and took 0.3 to 1.0 eV from a metal with trapped electrons, 0.2 ± 0.1 from a hydride's metal and 0.1 ± 0.2 from an O beside a vacancy. Beside a charged defect that was alone, with no free carriers, the shifts would be roughly 0.2 eV higher for each positive charge and lower for each negative one, which can be 100% of them, and that isn't added. The few drawn atoms leave the zero of the shifts with a hole unsure by about 0.04 eV, or 8% of a shift of 0.5 eV. In five defects' cells, a cutoff of 600 eV or four k-points moved r²SCAN's shifts by at most 0.01 eV, or 2% of their mean size. Between gases, such shifts were within about 5% of those of PySCF with all electrons, though each metal had only two or three gases. No larger cell was tried, and no second code has repeated a film. Against hydroxyls' measured O 1s shifts in eight crystalline hydroxides and oxyhydroxides, r²SCAN's were 14% (0.16 eV) off on average, mostly too small, which passes our bar of 25%. LAK's and HSE06's were 12% off. In amorphous InGaZnO₄, ZnGa₂O₄ and ZnAl₂O₄, seven separations of O 1s from a metal's line, less the same in that metal's own oxide, were 92% (0.23 eV) off in r²SCAN, which misses that bar, though the sources themselves scatter by 0.1 to 0.3 eV. The shifts of metal–metal bonds in GaSe and InSe had the right sign and were 33% too small, but are too few for a test. No shift at a vacancy or a hydride was checked. Sites with no such form, which can be most of them, give no value. Two sites that lead to one form count once, and a quantity is over those that have it in all its methods. The methods share their atoms, so they can agree on a difference that is only the sample's scatter."], "members": [{"member": "In:Ga:Zn = 1:0:1, cooled at 10 K/ps", "note": "Over 29 values, with a standard error of about 0.06. In 29, the form is of a sort that usually isn't the lowest at this charge. In 11, the form leaves a lasting rearrangement of the film. In 1, the form is shallow in r²SCAN, and may ionise in a larger cell. In 1, the form lies over another that a wider search found at its site. In 1, the form relaxes to another structure in HSE06.", "r²SCAN": -0.03}, {"member": "In:Ga:Zn = 2:1:2, cooled at 10 K/ps", "note": "Over 28 values, with a standard error of about 0.20. In 28, the form is of a sort that usually isn't the lowest at this charge. In 8, the form leaves a lasting rearrangement of the film. In 1, the form relaxes to another structure in HSE06."}, {"member": "In:Ga:Zn = 1:1:1, cooled at 10 K/ps", "note": "Over 66 values, with a standard error of about 0.10. In 5, the form lies over another that a wider search found at its site. In 66, the form is of a sort that usually isn't the lowest at this charge. In 22, the form leaves a lasting rearrangement of the film. In 3, the form relaxes to another structure in HSE06.", "r²SCAN": -0.03}, {"member": "In:Ga:Zn = 1:2:1, cooled at 10 K/ps", "note": "Over 31 values, with a standard error of about 0.16. In 17, the form leaves a lasting rearrangement of the film. In 31, the form is of a sort that usually isn't the lowest at this charge."}, {"member": "In:Ga:Zn = 1:4:1, cooled at 10 K/ps", "note": "Over 32 values, with a standard error of about 0.19. In 32, the form is of a sort that usually isn't the lowest at this charge. In 11, the form leaves a lasting rearrangement of the film. In 1, the form lies over another that a wider search found at its site.", "r²SCAN": -0.22}]}, {"quantity": "the mean over a film of the Ga 2p shift of a metal with a share of the trapped electrons at charge −1 (with two electrons trapped on metals), with the hole, in eV", "methods_and_checks": ["Plane-wave PAW DFT in VASP 6.6.1, with the potentials In_d, Ga_d_GW, Zn, O and H, at 450 eV, in a periodic amorphous cell of about 72 metal atoms, made self-consistent at the one k-point (¼, ¼, ¼). Each run begins with a rough one in PBEsol, which in a charged cell gives a BRMIX warning, as it starts from neutral atoms. Every run is a single point at a structure that r²SCAN relaxed in our DFT code, in a cell that a learned potential had quenched. A defect's structure is a minimum from a search about one site. It needn't be the lowest there, nor its charge the stable one. The cell has one defect for about 100 O, and a uniform background cancels any charge. Its O are matched to the perfect film's by the least movement, which also names any vacant site, and a distance from the defect is from the nearest of that site and its H. r²SCAN and LAK are meta-GGAs, and HSE06 is a screened hybrid. A shift is a core electron's binding energy, as XPS sees it, less its element's mean in the perfect cell. An initial-state shift has no hole, and is that of the depth of r²SCAN's 1s level, for the metals too. A shift with the hole comes from the cost in total energy of taking an electron from one atom's O 1s, In 3d, Ga 2p or Zn 2p shell and out of the cell, while the valence electrons relax, without spin, and the atoms and the other core electrons are held. That cost less the 1s level's depth is set against its mean over eight O, or two atoms of that metal, drawn at random from the perfect cell, and the difference is added to the initial-state shift. A defect's cell is aligned with the perfect one on the levels of the half of the atoms that lie furthest from the defect. The atoms described are any hydroxyl's O, the nearest metal to any H on metal and, where electrons are trapped, the nearby metal or pair of metals whose spheres gain most s electrons in r²SCAN. Beside an H, those must also match the metals that hold the electrons in our DFT code. If that leaves no O or no metal, the most changed one is added, which is that within 4 Å whose 1s level the defect moves most, up or down. In, Ga and Zn count as bonded to O within 2.65, 2.35 and 2.5 Å, and to H within 2.45, 2.2 and 2.25, and H to O within 1.3. An initial-state shift can have the wrong sign beside a defect: in our first 450 or so defects, r²SCAN's hole added 0.4 to 1.0 eV at a hydroxyl, and took 0.3 to 1.0 eV from a metal with trapped electrons, 0.2 ± 0.1 from a hydride's metal and 0.1 ± 0.2 from an O beside a vacancy. Beside a charged defect that was alone, with no free carriers, the shifts would be roughly 0.2 eV higher for each positive charge and lower for each negative one, which can be 100% of them, and that isn't added. The few drawn atoms leave the zero of the shifts with a hole unsure by about 0.04 eV, or 8% of a shift of 0.5 eV. In five defects' cells, a cutoff of 600 eV or four k-points moved r²SCAN's shifts by at most 0.01 eV, or 2% of their mean size. Between gases, such shifts were within about 5% of those of PySCF with all electrons, though each metal had only two or three gases. No larger cell was tried, and no second code has repeated a film. Against hydroxyls' measured O 1s shifts in eight crystalline hydroxides and oxyhydroxides, r²SCAN's were 14% (0.16 eV) off on average, mostly too small, which passes our bar of 25%. LAK's and HSE06's were 12% off. In amorphous InGaZnO₄, ZnGa₂O₄ and ZnAl₂O₄, seven separations of O 1s from a metal's line, less the same in that metal's own oxide, were 92% (0.23 eV) off in r²SCAN, which misses that bar, though the sources themselves scatter by 0.1 to 0.3 eV. The shifts of metal–metal bonds in GaSe and InSe had the right sign and were 33% too small, but are too few for a test. No shift at a vacancy or a hydride was checked. Sites with no such form, which can be most of them, give no value. Two sites that lead to one form count once, and a quantity is over those that have it in all its methods. The methods share their atoms, so they can agree on a difference that is only the sample's scatter."], "members": [{"member": "In:Ga:Zn = 2:1:2, cooled at 10 K/ps", "note": "Over 4 values, with a standard error of about 0.14. In 1, the form is shallow in r²SCAN, and may ionise in a larger cell. In 3, the form leaves a lasting rearrangement of the film. In 4, the form is of a sort that in HSE06 is almost never as stable as charge +1, except in Ga-rich films with no In.", "r²SCAN": -0.36, "LAK": -0.4}, {"member": "In:Ga:Zn = 1:1:1, cooled at 10 K/ps", "note": "Over 18 values, with a standard error of about 0.06. In 5, the form lies over another that a wider search found at its site. In 18, the form is of a sort that in HSE06 is almost never as stable as charge +1, except in Ga-rich films with no In. In 9, the form leaves a lasting rearrangement of the film. In 5, the form is shallow in r²SCAN, and may ionise in a larger cell.", "r²SCAN": -0.53, "LAK": -0.58, "HSE06": -0.59}, {"member": "In:Ga:Zn = 1:2:1, cooled at 10 K/ps", "note": "Over 17 values, with a standard error of about 0.09. In 17, the form is of a sort that in HSE06 is almost never as stable as charge +1, except in Ga-rich films with no In. In 13, the form leaves a lasting rearrangement of the film. In 2, the form lies over another that a wider search found at its site. In 2, the form is shallow in r²SCAN, and may ionise in a larger cell.", "LAK": -0.5, "HSE06": -0.51}, {"member": "In:Ga:Zn = 1:4:1, cooled at 10 K/ps", "note": "Over 17 values, with a standard error of about 0.08. In 11, the form leaves a lasting rearrangement of the film. In 17, the form is of a sort that in HSE06 is almost never as stable as charge +1, except in Ga-rich films with no In. In 2, the form is shallow in r²SCAN, and may ionise in a larger cell. In 4, the form lies over another that a wider search found at its site.", "r²SCAN": -0.53, "LAK": -0.56, "HSE06": -0.57}]}, {"quantity": "the mean over a film of the Ga 2p shift of the nearest metal to an H on metal at charge −1, with the hole, in eV", "methods_and_checks": ["Plane-wave PAW DFT in VASP 6.6.1, with the potentials In_d, Ga_d_GW, Zn, O and H, at 450 eV, in a periodic amorphous cell of about 72 metal atoms, made self-consistent at the one k-point (¼, ¼, ¼). Each run begins with a rough one in PBEsol, which in a charged cell gives a BRMIX warning, as it starts from neutral atoms. Every run is a single point at a structure that r²SCAN relaxed in our DFT code, in a cell that a learned potential had quenched. A defect's structure is a minimum from a search about one site. It needn't be the lowest there, nor its charge the stable one. The cell has one defect for about 100 O, and a uniform background cancels any charge. Its O are matched to the perfect film's by the least movement, which also names any vacant site, and a distance from the defect is from the nearest of that site and its H. r²SCAN and LAK are meta-GGAs, and HSE06 is a screened hybrid. A shift is a core electron's binding energy, as XPS sees it, less its element's mean in the perfect cell. An initial-state shift has no hole, and is that of the depth of r²SCAN's 1s level, for the metals too. A shift with the hole comes from the cost in total energy of taking an electron from one atom's O 1s, In 3d, Ga 2p or Zn 2p shell and out of the cell, while the valence electrons relax, without spin, and the atoms and the other core electrons are held. That cost less the 1s level's depth is set against its mean over eight O, or two atoms of that metal, drawn at random from the perfect cell, and the difference is added to the initial-state shift. A defect's cell is aligned with the perfect one on the levels of the half of the atoms that lie furthest from the defect. The atoms described are any hydroxyl's O, the nearest metal to any H on metal and, where electrons are trapped, the nearby metal or pair of metals whose spheres gain most s electrons in r²SCAN. Beside an H, those must also match the metals that hold the electrons in our DFT code. If that leaves no O or no metal, the most changed one is added, which is that within 4 Å whose 1s level the defect moves most, up or down. In, Ga and Zn count as bonded to O within 2.65, 2.35 and 2.5 Å, and to H within 2.45, 2.2 and 2.25, and H to O within 1.3. An initial-state shift can have the wrong sign beside a defect: in our first 450 or so defects, r²SCAN's hole added 0.4 to 1.0 eV at a hydroxyl, and took 0.3 to 1.0 eV from a metal with trapped electrons, 0.2 ± 0.1 from a hydride's metal and 0.1 ± 0.2 from an O beside a vacancy. Beside a charged defect that was alone, with no free carriers, the shifts would be roughly 0.2 eV higher for each positive charge and lower for each negative one, which can be 100% of them, and that isn't added. The few drawn atoms leave the zero of the shifts with a hole unsure by about 0.04 eV, or 8% of a shift of 0.5 eV. In five defects' cells, a cutoff of 600 eV or four k-points moved r²SCAN's shifts by at most 0.01 eV, or 2% of their mean size. Between gases, such shifts were within about 5% of those of PySCF with all electrons, though each metal had only two or three gases. No larger cell was tried, and no second code has repeated a film. Against hydroxyls' measured O 1s shifts in eight crystalline hydroxides and oxyhydroxides, r²SCAN's were 14% (0.16 eV) off on average, mostly too small, which passes our bar of 25%. LAK's and HSE06's were 12% off. In amorphous InGaZnO₄, ZnGa₂O₄ and ZnAl₂O₄, seven separations of O 1s from a metal's line, less the same in that metal's own oxide, were 92% (0.23 eV) off in r²SCAN, which misses that bar, though the sources themselves scatter by 0.1 to 0.3 eV. The shifts of metal–metal bonds in GaSe and InSe had the right sign and were 33% too small, but are too few for a test. No shift at a vacancy or a hydride was checked. Sites with no such form, which can be most of them, give no value. Two sites that lead to one form count once, and a quantity is over those that have it in all its methods. The methods share their atoms, so they can agree on a difference that is only the sample's scatter."], "members": [{"member": "In:Ga:Zn = 2:1:2, cooled at 10 K/ps", "note": "Over 5 values, with a standard error of about 0.08. In 5, the form is of a sort that usually isn't the lowest at this charge. In 2, the form leaves a lasting rearrangement of the film.", "r²SCAN": -0.08, "LAK": -0.06, "HSE06": -0.09}, {"member": "In:Ga:Zn = 1:1:1, cooled at 10 K/ps", "note": "Over 18 values, with a standard error of about 0.06. In 18, the form is of a sort that usually isn't the lowest at this charge. In 3, the form relaxes to another structure in HSE06. In 5, the form leaves a lasting rearrangement of the film. In 2, the form lies over another that a wider search found at its site."}, {"member": "In:Ga:Zn = 1:2:1, cooled at 10 K/ps", "note": "Over 15 values, with a standard error of about 0.08. In 9, the form leaves a lasting rearrangement of the film. In 15, the form is of a sort that usually isn't the lowest at this charge.", "r²SCAN": -0.3, "LAK": -0.29, "HSE06": -0.33}, {"member": "In:Ga:Zn = 1:4:1, cooled at 10 K/ps", "note": "Over 21 values, with a standard error of about 0.06. In 7, the form leaves a lasting rearrangement of the film. In 21, the form is of a sort that usually isn't the lowest at this charge.", "r²SCAN": -0.35, "LAK": -0.34, "HSE06": -0.37}]}, {"quantity": "the mean over a film of the Ga 2p shift of the most changed metal within 4 Å at charge +1, with the hole, in eV", "methods_and_checks": ["Plane-wave PAW DFT in VASP 6.6.1, with the potentials In_d, Ga_d_GW, Zn, O and H, at 450 eV, in a periodic amorphous cell of about 72 metal atoms, made self-consistent at the one k-point (¼, ¼, ¼). Each run begins with a rough one in PBEsol, which in a charged cell gives a BRMIX warning, as it starts from neutral atoms. Every run is a single point at a structure that r²SCAN relaxed in our DFT code, in a cell that a learned potential had quenched. A defect's structure is a minimum from a search about one site. It needn't be the lowest there, nor its charge the stable one. The cell has one defect for about 100 O, and a uniform background cancels any charge. Its O are matched to the perfect film's by the least movement, which also names any vacant site, and a distance from the defect is from the nearest of that site and its H. r²SCAN and LAK are meta-GGAs, and HSE06 is a screened hybrid. A shift is a core electron's binding energy, as XPS sees it, less its element's mean in the perfect cell. An initial-state shift has no hole, and is that of the depth of r²SCAN's 1s level, for the metals too. A shift with the hole comes from the cost in total energy of taking an electron from one atom's O 1s, In 3d, Ga 2p or Zn 2p shell and out of the cell, while the valence electrons relax, without spin, and the atoms and the other core electrons are held. That cost less the 1s level's depth is set against its mean over eight O, or two atoms of that metal, drawn at random from the perfect cell, and the difference is added to the initial-state shift. A defect's cell is aligned with the perfect one on the levels of the half of the atoms that lie furthest from the defect. The atoms described are any hydroxyl's O, the nearest metal to any H on metal and, where electrons are trapped, the nearby metal or pair of metals whose spheres gain most s electrons in r²SCAN. Beside an H, those must also match the metals that hold the electrons in our DFT code. If that leaves no O or no metal, the most changed one is added, which is that within 4 Å whose 1s level the defect moves most, up or down. In, Ga and Zn count as bonded to O within 2.65, 2.35 and 2.5 Å, and to H within 2.45, 2.2 and 2.25, and H to O within 1.3. An initial-state shift can have the wrong sign beside a defect: in our first 450 or so defects, r²SCAN's hole added 0.4 to 1.0 eV at a hydroxyl, and took 0.3 to 1.0 eV from a metal with trapped electrons, 0.2 ± 0.1 from a hydride's metal and 0.1 ± 0.2 from an O beside a vacancy. Beside a charged defect that was alone, with no free carriers, the shifts would be roughly 0.2 eV higher for each positive charge and lower for each negative one, which can be 100% of them, and that isn't added. The few drawn atoms leave the zero of the shifts with a hole unsure by about 0.04 eV, or 8% of a shift of 0.5 eV. In five defects' cells, a cutoff of 600 eV or four k-points moved r²SCAN's shifts by at most 0.01 eV, or 2% of their mean size. Between gases, such shifts were within about 5% of those of PySCF with all electrons, though each metal had only two or three gases. No larger cell was tried, and no second code has repeated a film. Against hydroxyls' measured O 1s shifts in eight crystalline hydroxides and oxyhydroxides, r²SCAN's were 14% (0.16 eV) off on average, mostly too small, which passes our bar of 25%. LAK's and HSE06's were 12% off. In amorphous InGaZnO₄, ZnGa₂O₄ and ZnAl₂O₄, seven separations of O 1s from a metal's line, less the same in that metal's own oxide, were 92% (0.23 eV) off in r²SCAN, which misses that bar, though the sources themselves scatter by 0.1 to 0.3 eV. The shifts of metal–metal bonds in GaSe and InSe had the right sign and were 33% too small, but are too few for a test. No shift at a vacancy or a hydride was checked. Sites with no such form, which can be most of them, give no value. Two sites that lead to one form count once, and a quantity is over those that have it in all its methods. The methods share their atoms, so they can agree on a difference that is only the sample's scatter."], "members": [{"member": "In:Ga:Zn = 1:1:1, cooled at 10 K/ps", "note": "Over 26 values, with a standard error of about 0.05. In 8, the form leaves a lasting rearrangement of the film. In 4, the form lies over another that a wider search found at its site.", "r²SCAN": 0.28, "LAK": 0.28, "HSE06": 0.3}, {"member": "In:Ga:Zn = 1:2:1, cooled at 10 K/ps", "note": "Over 9 values, with a standard error of about 0.11. In 1, the form leaves a lasting rearrangement of the film.", "LAK": 0.2}, {"member": "In:Ga:Zn = 1:4:1, cooled at 10 K/ps", "note": "Over 24 values, with a standard error of about 0.05. In 3, the form leaves a lasting rearrangement of the film. In 2, the form lies over another that a wider search found at its site.", "r²SCAN": 0.27, "LAK": 0.28, "HSE06": 0.28}]}]}